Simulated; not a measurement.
{"material": "Sr in Ag at 800 K", "family": "solutes at the grain boundaries of a chip's metals", "design": {"metal": "Ag", "solute": "Sr", "kelvin": 800}, "subject": "A solute's segregation to high-angle grain boundaries of a metal", "method": "The DFT code: r²SCAN with PAW at 420 eV and Gaussian smearing of 0.2 eV, extrapolated to none, with spin where the host is Ni, and a starting spin on solutes that may keep one. One solute lies in a cube of 108 atoms, or at one of three high-angle boundaries in a periodic bicrystal of 88 to 100. The learned potential PET-OMat (or PET-MAD, for O and F in Ni) picks up to four sites at each, and DFT relaxes them. The boundaries' widths, the harmonic vibrations and the thermal expansion come from such a potential. White and Coghlan's isotherm combines the sites. Each energy is corrected, from DFT's stress, for the strain that the cell would release if the grain could swell or the boundary widen. The boundary's stiffness is the potential's.", "check_against_measurements": {"summary": "Fourteen pairs, eleven in Cu or Ni and one each in Al, Pt and Nb, were compared with tracer diffusion, Auger spectra, microanalysis and boundary energies (among them Divinski and co-workers' on Ag, Bi, Ge and Ni in Cu), whose methods can differ by 0.3 eV, and by 0.9 for Fe in Cu. The change between two solutes, which was tested only in Cu and Ni, was 0.28 eV off, against 0.46 for predicting no change (in Cu alone, 0.27 against 0.34), with 17 of 18 large changes in the right direction, and our values were on average 0.2 eV too strong, and up to 0.5, or 0.7 for Co in Nb, a metal that isn't offered because one of our boundaries in it is unsound. The measured values were about 0.6 of ours, so the error grows with the strength, and none stronger than −1.1 eV was checked outside Fe. In Fe, which isn't offered, ten pairs did worse than predicting no change (0.55 against 0.35). Six more pairs, whose measurements are probably only bounds, came out 0.2 to 0.7 eV stronger than those, and nothing checks a solute in Ag, the deepest site or the added volume. The clean boundaries' energies, which the reports print, failed a check against hot metals (0.92 J/m² in Cu, against 0.63).", "properties": {"free energy of segregation to the boundaries": {"bar": "missed, with an error in a change of 0.28 eV on the fourteen pairs that we picked after seeing the measurements and before calculating, which is just at the bar and beats the 0.46 of predicting no change, and of 0.47 eV, with 12 of 18 large changes in the right direction, under the rules as first written, where predicting no change gives 0.39", "least_change_taken_as_resolved": "0.55 eV"}}, "failed": {"a clean boundary's energy": "an error in a change of 0.60 in the logarithm, against a bar of 0.30 and 0.50 for predicting no change"}}, "limits": "Three ordered boundaries stand for a polycrystal's. The sites fill independently, so solutes neither attract nor repel one another, beyond their own images 7 to 10 Å away. Whether the solute would dissolve or precipitate isn't tested. A site is set aside if the boundary rebuilds around it and stays so without the solute. In the small cell one grain can slide about 1 Å towards a solute. Such sites are kept, and their number is rough. A solute with no preference comes out near −0.05 eV, since the sites that are counted can make several monolayers. A solute with spin starts from one state in each cell, and no lower one is sought. In test cells of non-magnetic metals, of which only Cu's had a grain boundary, other starts lowered none by more than 0.13 eV, except Co in Au (0.7 eV).", "values": [{"property": "volume that one dissolved atom adds", "value": 18.177, "unit": "Å³"}, {"property": "free energy of segregation to the boundaries", "value": -0.822, "unit": "eV"}, {"property": "segregation energy at the deepest site that was calculated", "value": -1.094, "unit": "eV"}], "free_energy_of_segregation_eV_by_kelvin": {"400": -0.912, "500": -0.885, "600": -0.861, "700": -0.839, "800": -0.822, "900": -0.808}, "report": "Ag is fcc here, with a = 4.105 Å and a bulk modulus of 102 GPa.\nIn the grain, Sr (in place of one Ag, 12 neighbours at 3.04 Å and the next at 4.07) changes the volume by +18.18 Å³, or +105% of one Ag atom's. The learned potential PET-OMat relaxed that cell, and r²SCAN's forces on it were too small to ask for a further step.\nThe energy to move one Sr from the grain to each site, without vibrations, so that a negative one attracts it. The learned potential PET-OMat picked and first relaxed these sites, and r²SCAN in the DFT code relaxed them further wherever its forces asked for that. A site's number names a place in that clean boundary, and is the same for every solute in this metal. Its count can take in other sites that are nearly alike.\n  Σ5(210) tilt, clean 0.58 J/m² at 0 K:\n    -1.09 eV, counted as 10.6 sites/nm² (in place of one Ag, 0.7 Å from site 2, 15 neighbours at 3.02–3.54 Å and the next at 4.13)\n    -1.07 eV, counted as 5.3 sites/nm² (in place of one Ag, 0.0 Å from site 3, 12 neighbours at 3.15–3.21 Å and the next at 3.97)\n    -0.95 eV, counted as 5.3 sites/nm² (interstitial, 15 neighbours at 3.02–3.45 Å and the next at 4.12)\n  Σ9(221) tilt, clean 0.45 J/m² at 0 K:\n    -0.71 eV, counted as 4.0 sites/nm² (in place of one Ag, 0.6 Å from site 3, with like sites only 2.90 Å apart, 13 neighbours at 2.88–3.48 Å and the next at 3.76)\n    -0.65 eV, counted as 4.0 sites/nm² (in place of one Ag, 0.7 Å from site 2, with like sites only 2.90 Å apart, 15 neighbours at 2.87–3.75 Å and the next at 4.05)\n    -0.44 eV, counted as 4.0 sites/nm² (interstitial, with like sites only 2.72 Å apart, 12 neighbours at 3.06–3.50 Å and the next at 3.80)\n    -0.40 eV, counted as 4.0 sites/nm² (in place of one Ag, 0.4 Å from site 5, with like sites only 2.90 Å apart, 13 neighbours at 2.97–3.55 Å and the next at 4.20)\n  Σ5(100) twist, clean 0.47 J/m² at 0 K:\n    -0.94 eV, counted as 4.7 sites/nm² (in place of one Ag, with the grains slid, 12 neighbours at 3.12–3.19 Å and the next at 3.91)\n    -0.92 eV, counted as 4.7 sites/nm² (in place of one Ag, 0.3 Å from site 4, 12 neighbours at 3.12–3.18 Å and the next at 3.92)\n    -0.88 eV, counted as 4.7 sites/nm² (in place of one Ag, 0.5 Å from site 3, with like sites only 2.85 Å apart, 13 neighbours at 3.00–3.49 Å and the next at 3.79)\n    Sites set aside, since the metal stayed rebuilt in the potential once the solute was gone: 1.\nTo the three boundaries together, at 800 K and a quarter of a monolayer, the free energy of segregation is -0.82 eV. It would be -1.00 without the vibrations and thermal expansion, which are the learned potential's, on the structures that it relaxed.", "cells": [{"cell": "clean grain", "dft_version": "0.2.0", "k_mesh": [6, 6, 6], "energy_eV": -821225.5032094361, "stress_GPa": [[0.0319, -0.0, 0.0], [-0.0, 0.0319, -0.0], [0.0, -0.0, 0.0319]], "total_site_moment_bohr_magnetons": 0.0, "start_made_by": "the ideal lattice", "start_angstrom": {"symbols": ["Ag", "Ag", "Ag", "Ag", "Ag", "Ag", "Ag", "Ag", "Ag", "Ag", "Ag", "Ag", "Ag", "Ag", "Ag", "Ag", "Ag", "Ag", "Ag", "Ag", "Ag", "Ag", "Ag", "Ag", "Ag", "Ag", "Ag", "Ag", "Ag", "Ag", "Ag", "Ag", "Ag", "Ag", "Ag", "Ag", "Ag", "Ag", "Ag", "Ag", "Ag", "Ag", "Ag", "Ag", "Ag", "Ag", "Ag", "Ag", "Ag", "Ag", "Ag", "Ag", "Ag", "Ag", "Ag", "Ag", "Ag", "Ag", "Ag", "Ag", "Ag", "Ag", "Ag", "Ag", "Ag", "Ag", "Ag", "Ag", "Ag", "Ag", "Ag", "Ag", "Ag", "Ag", "Ag", "Ag", "Ag", "Ag", "Ag", "Ag", "Ag", "Ag", "Ag", "Ag", "Ag", "Ag", "Ag", "Ag", "Ag", "Ag", "Ag", "Ag", "Ag", "Ag", "Ag", "Ag", "Ag", "Ag", "Ag", "Ag", "Ag", "Ag", "Ag", "Ag", "Ag", "Ag", "Ag", "Ag"], "cell": [[12.3144, 0.0, 0.0], [0.0, 12.3144, 0.0], [0.0, 0.0, 12.3144]], "positions": [[0.0, 0.0, 0.0], [0.0, 2.0524, 2.0524], [2.0524, 0.0, 2.0524], [2.0524, 2.0524, 0.0], [0.0, 0.0, 4.1048], [0.0, 2.0524, 6.1572], [2.0524, 0.0, 6.1572], [2.0524, 2.0524, 4.1048], [0.0, 0.0, 8.2096], [0.0, 2.0524, 10.262], [2.0524, 0.0, 10.262], [2.0524, 2.0524, 8.2096], [0.0, 4.1048, 0.0], [0.0, 6.1572, 2.0524], [2.0524, 4.1048, 2.0524], [2.0524, 6.1572, 0.0], [0.0, 4.1048, 4.1048], [0.0, 6.1572, 6.1572], [2.0524, 4.1048, 6.1572], [2.0524, 6.1572, 4.1048], [0.0, 4.1048, 8.2096], [0.0, 6.1572, 10.262], [2.0524, 4.1048, 10.262], [2.0524, 6.1572, 8.2096], [0.0, 8.2096, 0.0], [0.0, 10.262, 2.0524], [2.0524, 8.2096, 2.0524], [2.0524, 10.262, 0.0], [0.0, 8.2096, 4.1048], [0.0, 10.262, 6.1572], [2.0524, 8.2096, 6.1572], [2.0524, 10.262, 4.1048], [0.0, 8.2096, 8.2096], [0.0, 10.262, 10.262], [2.0524, 8.2096, 10.262], [2.0524, 10.262, 8.2096], [4.1048, 0.0, 0.0], [4.1048, 2.0524, 2.0524], [6.1572, 0.0, 2.0524], [6.1572, 2.0524, 0.0], [4.1048, 0.0, 4.1048], [4.1048, 2.0524, 6.1572], [6.1572, 0.0, 6.1572], [6.1572, 2.0524, 4.1048], [4.1048, 0.0, 8.2096], [4.1048, 2.0524, 10.262], [6.1572, 0.0, 10.262], [6.1572, 2.0524, 8.2096], [4.1048, 4.1048, 0.0], [4.1048, 6.1572, 2.0524], [6.1572, 4.1048, 2.0524], [6.1572, 6.1572, 0.0], [4.1048, 4.1048, 4.1048], [4.1048, 6.1572, 6.1572], [6.1572, 4.1048, 6.1572], [6.1572, 6.1572, 4.1048], [4.1048, 4.1048, 8.2096], [4.1048, 6.1572, 10.262], [6.1572, 4.1048, 10.262], [6.1572, 6.1572, 8.2096], [4.1048, 8.2096, 0.0], [4.1048, 10.262, 2.0524], [6.1572, 8.2096, 2.0524], [6.1572, 10.262, 0.0], [4.1048, 8.2096, 4.1048], [4.1048, 10.262, 6.1572], [6.1572, 8.2096, 6.1572], [6.1572, 10.262, 4.1048], [4.1048, 8.2096, 8.2096], [4.1048, 10.262, 10.262], [6.1572, 8.2096, 10.262], [6.1572, 10.262, 8.2096], [8.2096, 0.0, 0.0], [8.2096, 2.0524, 2.0524], [10.262, 0.0, 2.0524], [10.262, 2.0524, 0.0], [8.2096, 0.0, 4.1048], [8.2096, 2.0524, 6.1572], [10.262, 0.0, 6.1572], [10.262, 2.0524, 4.1048], [8.2096, 0.0, 8.2096], [8.2096, 2.0524, 10.262], [10.262, 0.0, 10.262], [10.262, 2.0524, 8.2096], [8.2096, 4.1048, 0.0], [8.2096, 6.1572, 2.0524], [10.262, 4.1048, 2.0524], [10.262, 6.1572, 0.0], [8.2096, 4.1048, 4.1048], [8.2096, 6.1572, 6.1572], [10.262, 4.1048, 6.1572], [10.262, 6.1572, 4.1048], [8.2096, 4.1048, 8.2096], [8.2096, 6.1572, 10.262], [10.262, 4.1048, 10.262], [10.262, 6.1572, 8.2096], [8.2096, 8.2096, 0.0], [8.2096, 10.262, 2.0524], [10.262, 8.2096, 2.0524], [10.262, 10.262, 0.0], [8.2096, 8.2096, 4.1048], [8.2096, 10.262, 6.1572], [10.262, 8.2096, 6.1572], [10.262, 10.262, 4.1048], [8.2096, 8.2096, 8.2096], [8.2096, 10.262, 10.262], [10.262, 8.2096, 10.262], [10.262, 10.262, 8.2096]]}, "relaxed_by_dft_angstrom": {"symbols": ["Ag", "Ag", "Ag", "Ag", "Ag", "Ag", "Ag", "Ag", "Ag", "Ag", "Ag", "Ag", "Ag", "Ag", "Ag", "Ag", "Ag", "Ag", "Ag", "Ag", "Ag", "Ag", "Ag", "Ag", "Ag", "Ag", "Ag", "Ag", "Ag", "Ag", "Ag", "Ag", "Ag", "Ag", "Ag", "Ag", "Ag", "Ag", "Ag", "Ag", "Ag", "Ag", "Ag", "Ag", "Ag", "Ag", "Ag", "Ag", "Ag", "Ag", "Ag", "Ag", "Ag", "Ag", "Ag", "Ag", "Ag", "Ag", "Ag", "Ag", "Ag", "Ag", "Ag", "Ag", "Ag", "Ag", "Ag", "Ag", "Ag", "Ag", "Ag", "Ag", "Ag", "Ag", "Ag", "Ag", "Ag", "Ag", "Ag", "Ag", "Ag", "Ag", "Ag", "Ag", "Ag", "Ag", "Ag", "Ag", "Ag", "Ag", "Ag", "Ag", "Ag", "Ag", "Ag", "Ag", "Ag", "Ag", "Ag", "Ag", "Ag", "Ag", "Ag", "Ag", "Ag", "Ag", "Ag", "Ag"], "cell": [[12.3144, 0.0, 0.0], [0.0, 12.3144, 0.0], [0.0, 0.0, 12.3144]], "positions": [[0.0, 0.0, 0.0], [0.0, 2.0524, 2.0524], [2.0524, 0.0, 2.0524], [2.0524, 2.0524, 0.0], [0.0, 0.0, 4.1048], [0.0, 2.0524, 6.1572], [2.0524, 0.0, 6.1572], [2.0524, 2.0524, 4.1048], [0.0, 0.0, 8.2096], [0.0, 2.0524, 10.262], [2.0524, 0.0, 10.262], [2.0524, 2.0524, 8.2096], [0.0, 4.1048, 0.0], [0.0, 6.1572, 2.0524], [2.0524, 4.1048, 2.0524], [2.0524, 6.1572, 0.0], [0.0, 4.1048, 4.1048], [0.0, 6.1572, 6.1572], [2.0524, 4.1048, 6.1572], [2.0524, 6.1572, 4.1048], [0.0, 4.1048, 8.2096], [0.0, 6.1572, 10.262], [2.0524, 4.1048, 10.262], [2.0524, 6.1572, 8.2096], [0.0, 8.2096, 0.0], [0.0, 10.262, 2.0524], [2.0524, 8.2096, 2.0524], [2.0524, 10.262, 0.0], [0.0, 8.2096, 4.1048], [0.0, 10.262, 6.1572], [2.0524, 8.2096, 6.1572], [2.0524, 10.262, 4.1048], [0.0, 8.2096, 8.2096], [0.0, 10.262, 10.262], [2.0524, 8.2096, 10.262], [2.0524, 10.262, 8.2096], [4.1048, 0.0, 0.0], [4.1048, 2.0524, 2.0524], [6.1572, 0.0, 2.0524], [6.1572, 2.0524, 0.0], [4.1048, 0.0, 4.1048], [4.1048, 2.0524, 6.1572], [6.1572, 0.0, 6.1572], [6.1572, 2.0524, 4.1048], [4.1048, 0.0, 8.2096], [4.1048, 2.0524, 10.262], [6.1572, 0.0, 10.262], [6.1572, 2.0524, 8.2096], [4.1048, 4.1048, 0.0], [4.1048, 6.1572, 2.0524], [6.1572, 4.1048, 2.0524], [6.1572, 6.1572, 0.0], [4.1048, 4.1048, 4.1048], [4.1048, 6.1572, 6.1572], [6.1572, 4.1048, 6.1572], [6.1572, 6.1572, 4.1048], [4.1048, 4.1048, 8.2096], [4.1048, 6.1572, 10.262], [6.1572, 4.1048, 10.262], [6.1572, 6.1572, 8.2096], [4.1048, 8.2096, 0.0], [4.1048, 10.262, 2.0524], [6.1572, 8.2096, 2.0524], [6.1572, 10.262, 0.0], [4.1048, 8.2096, 4.1048], [4.1048, 10.262, 6.1572], [6.1572, 8.2096, 6.1572], [6.1572, 10.262, 4.1048], [4.1048, 8.2096, 8.2096], [4.1048, 10.262, 10.262], [6.1572, 8.2096, 10.262], [6.1572, 10.262, 8.2096], [8.2096, 0.0, 0.0], [8.2096, 2.0524, 2.0524], [10.262, 0.0, 2.0524], [10.262, 2.0524, 0.0], [8.2096, 0.0, 4.1048], [8.2096, 2.0524, 6.1572], [10.262, 0.0, 6.1572], [10.262, 2.0524, 4.1048], [8.2096, 0.0, 8.2096], [8.2096, 2.0524, 10.262], [10.262, 0.0, 10.262], [10.262, 2.0524, 8.2096], [8.2096, 4.1048, 0.0], [8.2096, 6.1572, 2.0524], [10.262, 4.1048, 2.0524], [10.262, 6.1572, 0.0], [8.2096, 4.1048, 4.1048], [8.2096, 6.1572, 6.1572], [10.262, 4.1048, 6.1572], [10.262, 6.1572, 4.1048], [8.2096, 4.1048, 8.2096], [8.2096, 6.1572, 10.262], [10.262, 4.1048, 10.262], [10.262, 6.1572, 8.2096], [8.2096, 8.2096, 0.0], [8.2096, 10.262, 2.0524], [10.262, 8.2096, 2.0524], [10.262, 10.262, 0.0], [8.2096, 8.2096, 4.1048], [8.2096, 10.262, 6.1572], [10.262, 8.2096, 6.1572], [10.262, 10.262, 4.1048], [8.2096, 8.2096, 8.2096], [8.2096, 10.262, 10.262], [10.262, 8.2096, 10.262], [10.262, 10.262, 8.2096]]}}, {"cell": "grain with one Sr", "site": "in place of one Ag, 12 neighbours at 3.04 Å and the next at 4.07", "energy_from_the_grain_eV": 0.0, "k_mesh": [6, 6, 6], "energy_eV": -817176.4649764098, "stress_GPa": [[-0.9629, -0.0, -0.0], [-0.0, -0.9629, -0.0], [-0.0, -0.0, -0.9629]], "total_site_moment_bohr_magnetons": 0.0, "start_made_by": "relaxation in the learned potential PET-OMat", "start_angstrom": {"symbols": ["Sr", "Ag", "Ag", "Ag", "Ag", "Ag", "Ag", "Ag", "Ag", "Ag", "Ag", "Ag", "Ag", "Ag", "Ag", "Ag", "Ag", "Ag", "Ag", "Ag", "Ag", "Ag", "Ag", "Ag", "Ag", "Ag", "Ag", "Ag", "Ag", "Ag", "Ag", "Ag", "Ag", "Ag", "Ag", "Ag", "Ag", "Ag", "Ag", "Ag", "Ag", "Ag", "Ag", "Ag", "Ag", "Ag", "Ag", "Ag", "Ag", "Ag", "Ag", "Ag", "Ag", "Ag", "Ag", "Ag", "Ag", "Ag", "Ag", "Ag", "Ag", "Ag", "Ag", "Ag", "Ag", "Ag", "Ag", "Ag", "Ag", "Ag", "Ag", "Ag", "Ag", "Ag", "Ag", "Ag", "Ag", "Ag", "Ag", "Ag", "Ag", "Ag", "Ag", "Ag", "Ag", "Ag", "Ag", "Ag", "Ag", "Ag", "Ag", "Ag", "Ag", "Ag", "Ag", "Ag", "Ag", "Ag", "Ag", "Ag", "Ag", "Ag", "Ag", "Ag", "Ag", "Ag", "Ag", "Ag"], "cell": [[12.3144, 0.0, 0.0], [0.0, 12.3144, 0.0], [0.0, 0.0, 12.3144]], "positions": [[0.001142, 0.002503, 0.005775], [0.001142, 2.152133, 2.155405], [2.150771, 0.002503, 2.155405], [2.150771, 2.152133, 0.005775], [0.001142, 0.002503, 4.080653], [0.001142, 2.047736, 6.162975], [2.046374, 0.002503, 6.162975], [2.066985, 2.068346, 4.133415], [0.001142, 0.002503, 8.245297], [0.001142, 2.152133, 10.170546], [2.150771, 0.002503, 10.170546], [2.066985, 2.068346, 8.192535], [0.001142, 4.077381, 0.005775], [0.001142, 6.159703, 2.051008], [2.066985, 4.130143, 2.071618], [2.046374, 6.159703, 0.005775], [0.001142, 4.148359, 4.151631], [0.001142, 6.159703, 6.162975], [2.0632, 4.112406, 6.162975], [2.0632, 6.159703, 4.115678], [0.001142, 4.148359, 8.174319], [0.001142, 6.159703, 10.274942], [2.066985, 4.130143, 10.254332], [2.0632, 6.159703, 8.210272], [0.001142, 8.242025, 0.005775], [0.001142, 10.167274, 2.155405], [2.066985, 8.189263, 2.071618], [2.150771, 10.167274, 0.005775], [0.001142, 8.171047, 4.151631], [0.001142, 10.27167, 6.162975], [2.0632, 8.207, 6.162975], [2.066985, 10.25106, 4.133415], [0.001142, 8.171047, 8.174319], [0.001142, 10.167274, 10.170546], [2.066985, 8.189263, 10.254332], [2.066985, 10.25106, 8.192535], [4.076019, 0.002503, 0.005775], [4.128781, 2.068346, 2.071618], [6.158342, 0.002503, 2.051008], [6.158342, 2.047736, 0.005775], [4.146998, 0.002503, 4.151631], [4.111045, 2.064561, 6.162975], [6.158342, 0.002503, 6.162975], [6.158342, 2.064561, 4.115678], [4.146998, 0.002503, 8.174319], [4.128781, 2.068346, 10.254332], [6.158342, 0.002503, 10.274942], [6.158342, 2.064561, 8.210272], [4.146998, 4.148359, 0.005775], [4.111045, 6.159703, 2.067833], [6.158342, 4.112406, 2.067833], [6.158342, 6.159703, 0.005775], [4.111138, 4.112499, 4.115771], [4.110954, 6.159703, 6.162975], [6.158342, 4.112315, 6.162975], [6.158342, 6.159703, 4.115587], [4.111138, 4.112499, 8.210179], [4.111045, 6.159703, 10.258117], [6.158342, 4.112406, 10.258117], [6.158342, 6.159703, 8.210363], [4.146998, 8.171047, 0.005775], [4.128781, 10.25106, 2.071618], [6.158342, 8.207, 2.067833], [6.158342, 10.27167, 0.005775], [4.111138, 8.206907, 4.115771], [4.111045, 10.254845, 6.162975], [6.158342, 8.207091, 6.162975], [6.158342, 10.254845, 4.115678], [4.111138, 8.206907, 8.210179], [4.128781, 10.25106, 10.254332], [6.158342, 8.207, 10.258117], [6.158342, 10.254845, 8.210272], [8.240664, 0.002503, 0.005775], [8.187902, 2.068346, 2.071618], [10.165912, 0.002503, 2.155405], [10.165912, 2.152133, 0.005775], [8.169685, 0.002503, 4.151631], [8.205638, 2.064561, 6.162975], [10.270309, 0.002503, 6.162975], [10.249698, 2.068346, 4.133415], [8.169685, 0.002503, 8.174319], [8.187902, 2.068346, 10.254332], [10.165912, 0.002503, 10.170546], [10.249698, 2.068346, 8.192535], [8.169685, 4.148359, 0.005775], [8.205638, 6.159703, 2.067833], [10.249698, 4.130143, 2.071618], [10.270309, 6.159703, 0.005775], [8.205546, 4.112499, 4.115771], [8.20573, 6.159703, 6.162975], [10.253484, 4.112406, 6.162975], [10.253484, 6.159703, 4.115678], [8.205546, 4.112499, 8.210179], [8.205638, 6.159703, 10.258117], [10.249698, 4.130143, 10.254332], [10.253484, 6.159703, 8.210272], [8.169685, 8.171047, 0.005775], [8.187902, 10.25106, 2.071618], [10.249698, 8.189263, 2.071618], [10.165912, 10.167274, 0.005775], [8.205546, 8.206907, 4.115771], [8.205638, 10.254845, 6.162975], [10.253484, 8.207, 6.162975], [10.249698, 10.25106, 4.133415], [8.205546, 8.206907, 8.210179], [8.187902, 10.25106, 10.254332], [10.249698, 8.189263, 10.254332], [10.249698, 10.25106, 8.192535]]}, "relaxed_by_dft_angstrom": {"symbols": ["Sr", "Ag", "Ag", "Ag", "Ag", "Ag", "Ag", "Ag", "Ag", "Ag", "Ag", "Ag", "Ag", "Ag", "Ag", "Ag", "Ag", "Ag", "Ag", "Ag", "Ag", "Ag", "Ag", "Ag", "Ag", "Ag", "Ag", "Ag", "Ag", "Ag", "Ag", "Ag", "Ag", "Ag", "Ag", "Ag", "Ag", "Ag", "Ag", "Ag", "Ag", "Ag", "Ag", "Ag", "Ag", "Ag", "Ag", "Ag", "Ag", "Ag", "Ag", "Ag", "Ag", "Ag", "Ag", "Ag", "Ag", "Ag", "Ag", "Ag", "Ag", "Ag", "Ag", "Ag", "Ag", "Ag", "Ag", "Ag", "Ag", "Ag", "Ag", "Ag", "Ag", "Ag", "Ag", "Ag", "Ag", "Ag", "Ag", "Ag", "Ag", "Ag", "Ag", "Ag", "Ag", "Ag", "Ag", "Ag", "Ag", "Ag", "Ag", "Ag", "Ag", "Ag", "Ag", "Ag", "Ag", "Ag", "Ag", "Ag", "Ag", "Ag", "Ag", "Ag", "Ag", "Ag", "Ag", "Ag"], "cell": [[12.3144, 0.0, 0.0], [0.0, 12.3144, 0.0], [0.0, 0.0, 12.3144]], "positions": [[0.001142, 0.002503, 0.005775], [0.001142, 2.152133, 2.155405], [2.150771, 0.002503, 2.155405], [2.150771, 2.152133, 0.005775], [0.001142, 0.002503, 4.080653], [0.001142, 2.047736, 6.162975], [2.046375, 0.002503, 6.162975], [2.066985, 2.068346, 4.133415], [0.001142, 0.002503, 8.245297], [0.001142, 2.152133, 10.170546], [2.150771, 0.002503, 10.170546], [2.066985, 2.068346, 8.192535], [0.001142, 4.077381, 0.005775], [0.001142, 6.159703, 2.051008], [2.066985, 4.130143, 2.071618], [2.046375, 6.159703, 0.005775], [0.001142, 4.148359, 4.151631], [0.001142, 6.159703, 6.162975], [2.0632, 4.112406, 6.162975], [2.0632, 6.159703, 4.115678], [0.001142, 4.148359, 8.174319], [0.001142, 6.159703, 10.274942], [2.066985, 4.130143, 10.254332], [2.0632, 6.159703, 8.210272], [0.001142, 8.242025, 0.005775], [0.001142, 10.167274, 2.155405], [2.066985, 8.189263, 2.071618], [2.150771, 10.167274, 0.005775], [0.001142, 8.171047, 4.151631], [0.001142, 10.27167, 6.162975], [2.0632, 8.207, 6.162975], [2.066985, 10.25106, 4.133415], [0.001142, 8.171047, 8.174319], [0.001142, 10.167274, 10.170546], [2.066985, 8.189263, 10.254332], [2.066985, 10.25106, 8.192535], [4.07602, 0.002503, 0.005775], [4.128782, 2.068346, 2.071618], [6.158342, 0.002503, 2.051008], [6.158342, 2.047736, 0.005775], [4.146998, 0.002503, 4.151631], [4.111045, 2.064561, 6.162975], [6.158342, 0.002503, 6.162975], [6.158342, 2.064561, 4.115678], [4.146998, 0.002503, 8.174319], [4.128782, 2.068346, 10.254332], [6.158342, 0.002503, 10.274942], [6.158342, 2.064561, 8.210272], [4.146998, 4.148359, 0.005775], [4.111045, 6.159703, 2.067833], [6.158342, 4.112406, 2.067833], [6.158342, 6.159703, 0.005775], [4.111138, 4.112499, 4.115771], [4.110954, 6.159703, 6.162975], [6.158342, 4.112315, 6.162975], [6.158342, 6.159703, 4.115587], [4.111138, 4.112499, 8.210179], [4.111045, 6.159703, 10.258117], [6.158342, 4.112406, 10.258117], [6.158342, 6.159703, 8.210363], [4.146998, 8.171047, 0.005775], [4.128782, 10.25106, 2.071618], [6.158342, 8.207, 2.067833], [6.158342, 10.27167, 0.005775], [4.111138, 8.206907, 4.115771], [4.111045, 10.254845, 6.162975], [6.158342, 8.207091, 6.162975], [6.158342, 10.254845, 4.115678], [4.111138, 8.206907, 8.210179], [4.128782, 10.25106, 10.254332], [6.158342, 8.207, 10.258117], [6.158342, 10.254845, 8.210272], [8.240664, 0.002503, 0.005775], [8.187902, 2.068346, 2.071618], [10.165912, 0.002503, 2.155405], [10.165912, 2.152133, 0.005775], [8.169686, 0.002503, 4.151631], [8.205639, 2.064561, 6.162975], [10.270309, 0.002503, 6.162975], [10.249699, 2.068346, 4.133415], [8.169686, 0.002503, 8.174319], [8.187902, 2.068346, 10.254332], [10.165912, 0.002503, 10.170546], [10.249699, 2.068346, 8.192535], [8.169686, 4.148359, 0.005775], [8.205639, 6.159703, 2.067833], [10.249699, 4.130143, 2.071618], [10.270309, 6.159703, 0.005775], [8.205546, 4.112499, 4.115771], [8.20573, 6.159703, 6.162975], [10.253484, 4.112406, 6.162975], [10.253484, 6.159703, 4.115678], [8.205546, 4.112499, 8.210179], [8.205639, 6.159703, 10.258117], [10.249699, 4.130143, 10.254332], [10.253484, 6.159703, 8.210272], [8.169686, 8.171047, 0.005775], [8.187902, 10.25106, 2.071618], [10.249699, 8.189263, 2.071618], [10.165912, 10.167274, 0.005775], [8.205546, 8.206907, 4.115771], [8.205639, 10.254845, 6.162975], [10.253484, 8.207, 6.162975], [10.249699, 10.25106, 4.133415], [8.205546, 8.206907, 8.210179], [8.187902, 10.25106, 10.254332], [10.249699, 8.189263, 10.254332], [10.249699, 10.25106, 8.192535]]}}, {"cell": "clean Σ5(210) tilt boundary", "dft_version": "0.2.0", "k_mesh": [4, 4, 2], "energy_eV": -669141.2362920506, "stress_GPa": [[1.3057, 0.0132, -0.051], [0.0132, 1.2014, -0.0034], [-0.051, -0.0034, -0.1308]], "total_site_moment_bohr_magnetons": 0.0, "start_made_by": "relaxation in the learned potential PET-OMat", "start_angstrom": {"symbols": ["Ag", "Ag", "Ag", "Ag", "Ag", "Ag", "Ag", "Ag", "Ag", "Ag", "Ag", "Ag", "Ag", "Ag", "Ag", "Ag", "Ag", "Ag", "Ag", "Ag", "Ag", "Ag", "Ag", "Ag", "Ag", "Ag", "Ag", "Ag", "Ag", "Ag", "Ag", "Ag", "Ag", "Ag", "Ag", "Ag", "Ag", "Ag", "Ag", "Ag", "Ag", "Ag", "Ag", "Ag", "Ag", "Ag", "Ag", "Ag", "Ag", "Ag", "Ag", "Ag", "Ag", "Ag", "Ag", "Ag", "Ag", "Ag", "Ag", "Ag", "Ag", "Ag", "Ag", "Ag", "Ag", "Ag", "Ag", "Ag", "Ag", "Ag", "Ag", "Ag", "Ag", "Ag", "Ag", "Ag", "Ag", "Ag", "Ag", "Ag", "Ag", "Ag", "Ag", "Ag", "Ag", "Ag", "Ag", "Ag"], "cell": [[8.2096, 0.0, 0.0], [0.0, 9.178612, 0.0], [-2.086607, -0.99435, 21.018016]], "positions": [[4.089024, 8.256293, 16.627989], [6.142003, 0.903099, 17.234686], [4.088238, 2.681106, 18.264628], [4.086568, -0.025591, 19.234458], [6.138613, 1.785437, 20.091038], [6.138216, -0.969937, 21.029287], [2.067226, 1.858345, 0.949521], [4.119271, 3.669373, 1.806101], [4.117601, 0.962676, 2.775931], [2.063837, 2.740683, 3.805873], [2.064415, -0.023205, 4.41257], [4.09485, 1.889257, 15.314004], [6.152598, 3.696164, 14.006377], [2.047159, 0.931087, 13.394127], [4.10083, 2.707846, 12.372194], [4.102263, 0.012988, 11.399989], [2.05052, 1.821891, 10.520279], [4.103576, 3.630794, 9.64057], [4.10501, 0.935936, 8.668365], [6.158681, 2.712695, 7.646432], [2.053241, -0.052382, 7.034182], [4.11099, 1.754525, 5.726555], [6.141424, 3.666987, 16.627989], [-0.015197, 5.492405, 17.234686], [6.140638, 7.270412, 18.264628], [6.138968, 4.563715, 19.234458], [-0.018587, 6.374743, 20.091038], [-0.018984, 3.619369, 21.029287], [4.119626, 6.447651, 0.949521], [6.171671, 8.258678, 1.806101], [6.170001, 5.551982, 2.775931], [4.116237, 7.329989, 3.805873], [4.116815, 4.566101, 4.41257], [6.14725, 6.478562, 15.314004], [-0.004602, 8.28547, 14.006377], [4.099559, 5.520393, 13.394127], [6.15323, 7.297152, 12.372194], [6.154663, 4.602294, 11.399989], [4.10292, 6.411197, 10.520279], [6.155976, 8.2201, 9.64057], [6.15741, 5.525242, 8.668365], [0.001481, 7.302001, 7.646432], [4.105641, 4.536924, 7.034182], [6.16339, 6.343831, 5.726555], [-0.015776, 8.256293, 16.627989], [2.037203, 0.903099, 17.234686], [-0.016562, 2.681106, 18.264628], [-0.018232, -0.025591, 19.234458], [2.033813, 1.785437, 20.091038], [2.033416, -0.969937, 21.029287], [6.172026, 1.858345, 0.949521], [0.014471, 3.669373, 1.806101], [0.012801, 0.962676, 2.775931], [6.168637, 2.740683, 3.805873], [6.169215, -0.023205, 4.41257], [-0.00995, 1.889257, 15.314004], [2.047798, 3.696164, 14.006377], [6.151959, 0.931087, 13.394127], [-0.00397, 2.707846, 12.372194], [-0.002537, 0.012988, 11.399989], [6.15532, 1.821891, 10.520279], [-0.001224, 3.630794, 9.64057], [0.00021, 0.935936, 8.668365], [2.053881, 2.712695, 7.646432], [6.158041, -0.052382, 7.034182], [0.00619, 1.754525, 5.726555], [2.036624, 3.666987, 16.627989], [4.089603, 5.492405, 17.234686], [2.035838, 7.270412, 18.264628], [2.034168, 4.563715, 19.234458], [4.086213, 6.374743, 20.091038], [4.085816, 3.619369, 21.029287], [0.014826, 6.447651, 0.949521], [2.066871, 8.258678, 1.806101], [2.065201, 5.551982, 2.775931], [0.011437, 7.329989, 3.805873], [0.012015, 4.566101, 4.41257], [2.04245, 6.478562, 15.314004], [4.100198, 8.28547, 14.006377], [-0.005241, 5.520393, 13.394127], [2.04843, 7.297152, 12.372194], [2.049863, 4.602294, 11.399989], [-0.00188, 6.411197, 10.520279], [2.051176, 8.2201, 9.64057], [2.05261, 5.525242, 8.668365], [4.106281, 7.302001, 7.646432], [0.000841, 4.536924, 7.034182], [2.05859, 6.343831, 5.726555]]}, "relaxed_by_dft_angstrom": {"symbols": ["Ag", "Ag", "Ag", "Ag", "Ag", "Ag", "Ag", "Ag", "Ag", "Ag", "Ag", "Ag", "Ag", "Ag", "Ag", "Ag", "Ag", "Ag", "Ag", "Ag", "Ag", "Ag", "Ag", "Ag", "Ag", "Ag", "Ag", "Ag", "Ag", "Ag", "Ag", "Ag", "Ag", "Ag", "Ag", "Ag", "Ag", "Ag", "Ag", "Ag", "Ag", "Ag", "Ag", "Ag", "Ag", "Ag", "Ag", "Ag", "Ag", "Ag", "Ag", "Ag", "Ag", "Ag", "Ag", "Ag", "Ag", "Ag", "Ag", "Ag", "Ag", "Ag", "Ag", "Ag", "Ag", "Ag", "Ag", "Ag", "Ag", "Ag", "Ag", "Ag", "Ag", "Ag", "Ag", "Ag", "Ag", "Ag", "Ag", "Ag", "Ag", "Ag", "Ag", "Ag", "Ag", "Ag", "Ag", "Ag"], "cell": [[8.2096, 0.0, 0.0], [0.0, 9.178612, 0.0], [-2.086607, -0.99435, 21.018016]], "positions": [[4.089024, 8.256293, 16.627989], [6.142003, 0.903099, 17.234686], [4.088238, 2.681106, 18.264628], [4.086568, -0.025591, 19.234458], [6.138613, 1.785437, 20.091038], [6.138216, -0.969937, 21.029287], [2.067226, 1.858345, 0.949521], [4.119271, 3.669373, 1.806101], [4.117601, 0.962676, 2.775931], [2.063837, 2.740683, 3.805873], [2.064415, -0.023205, 4.41257], [4.09485, 1.889257, 15.314004], [6.152598, 3.696164, 14.006377], [2.047159, 0.931087, 13.394127], [4.10083, 2.707846, 12.372194], [4.102263, 0.012988, 11.399989], [2.05052, 1.821891, 10.520279], [4.103576, 3.630794, 9.64057], [4.10501, 0.935936, 8.668365], [6.158681, 2.712695, 7.646432], [2.053241, -0.052382, 7.034182], [4.11099, 1.754525, 5.726555], [6.141424, 3.666987, 16.627989], [-0.015197, 5.492405, 17.234686], [6.140638, 7.270412, 18.264628], [6.138968, 4.563715, 19.234458], [-0.018587, 6.374743, 20.091038], [-0.018984, 3.619369, 21.029287], [4.119626, 6.447651, 0.949521], [6.171671, 8.258679, 1.806101], [6.170001, 5.551982, 2.775931], [4.116237, 7.329989, 3.805873], [4.116815, 4.566101, 4.41257], [6.14725, 6.478563, 15.314004], [-0.004602, 8.28547, 14.006377], [4.099559, 5.520393, 13.394127], [6.15323, 7.297152, 12.372194], [6.154663, 4.602294, 11.399989], [4.10292, 6.411197, 10.520279], [6.155976, 8.2201, 9.64057], [6.15741, 5.525242, 8.668365], [0.001481, 7.302001, 7.646432], [4.105641, 4.536924, 7.034182], [6.16339, 6.343831, 5.726555], [-0.015776, 8.256293, 16.627989], [2.037203, 0.903099, 17.234686], [-0.016562, 2.681106, 18.264628], [-0.018232, -0.025591, 19.234458], [2.033813, 1.785437, 20.091038], [2.033416, -0.969937, 21.029287], [6.172026, 1.858345, 0.949521], [0.014471, 3.669373, 1.806101], [0.012801, 0.962676, 2.775931], [6.168637, 2.740683, 3.805873], [6.169215, -0.023205, 4.41257], [-0.00995, 1.889257, 15.314004], [2.047798, 3.696164, 14.006377], [6.151959, 0.931087, 13.394127], [-0.00397, 2.707846, 12.372194], [-0.002537, 0.012988, 11.399989], [6.15532, 1.821891, 10.520279], [-0.001224, 3.630794, 9.64057], [0.00021, 0.935936, 8.668365], [2.053881, 2.712695, 7.646432], [6.158041, -0.052382, 7.034182], [0.00619, 1.754525, 5.726555], [2.036624, 3.666987, 16.627989], [4.089603, 5.492405, 17.234686], [2.035838, 7.270412, 18.264628], [2.034168, 4.563715, 19.234458], [4.086213, 6.374743, 20.091038], [4.085816, 3.619369, 21.029287], [0.014826, 6.447651, 0.949521], [2.066871, 8.258679, 1.806101], [2.065201, 5.551982, 2.775931], [0.011437, 7.329989, 3.805873], [0.012015, 4.566101, 4.41257], [2.04245, 6.478563, 15.314004], [4.100198, 8.28547, 14.006377], [-0.005241, 5.520393, 13.394127], [2.04843, 7.297152, 12.372194], [2.049863, 4.602294, 11.399989], [-0.00188, 6.411197, 10.520279], [2.051176, 8.2201, 9.64057], [2.05261, 5.525242, 8.668365], [4.106281, 7.302001, 7.646432], [0.000841, 4.536924, 7.034182], [2.05859, 6.343831, 5.726555]]}}, {"cell": "Σ5(210) tilt boundary with one Sr", "site": "in place of one Ag, 0.7 Å from site 2, 15 neighbours at 3.02–3.54 Å and the next at 4.13", "energy_from_the_grain_eV": -1.094, "k_mesh": [4, 4, 2], "energy_eV": -665093.3296966343, "stress_GPa": [[0.2936, 0.0184, -0.0419], [0.0184, -0.1456, 0.2708], [-0.0419, 0.2708, -0.7582]], "total_site_moment_bohr_magnetons": 0.0, "start_made_by": "relaxation in the learned potential PET-OMat", "start_angstrom": {"symbols": ["Ag", "Ag", "Ag", "Ag", "Ag", "Ag", "Ag", "Ag", "Ag", "Sr", "Ag", "Ag", "Ag", "Ag", "Ag", "Ag", "Ag", "Ag", "Ag", "Ag", "Ag", "Ag", "Ag", "Ag", "Ag", "Ag", "Ag", "Ag", "Ag", "Ag", "Ag", "Ag", "Ag", "Ag", "Ag", "Ag", "Ag", "Ag", "Ag", "Ag", "Ag", "Ag", "Ag", "Ag", "Ag", "Ag", "Ag", "Ag", "Ag", "Ag", "Ag", "Ag", "Ag", "Ag", "Ag", "Ag", "Ag", "Ag", "Ag", "Ag", "Ag", "Ag", "Ag", "Ag", "Ag", "Ag", "Ag", "Ag", "Ag", "Ag", "Ag", "Ag", "Ag", "Ag", "Ag", "Ag", "Ag", "Ag", "Ag", "Ag", "Ag", "Ag", "Ag", "Ag", "Ag", "Ag", "Ag", "Ag"], "cell": [[8.2096, 0.0, 0.0], [0.0, 9.178612, 0.0], [-2.086607, -0.99435, 21.018016]], "positions": [[4.085736, 8.401107, 16.63509], [6.144906, 1.040033, 17.246634], [4.086875, 2.817882, 18.216865], [4.085534, 0.151222, 19.237521], [6.143352, 1.967989, 20.086581], [6.139432, -0.7583, 20.998751], [2.064942, 2.085483, 0.971959], [4.136748, 3.879173, 1.814186], [4.136659, 1.135344, 2.781243], [2.062162, 3.077538, 4.362779], [2.062199, -0.000758, 4.435243], [4.098109, 1.882912, 15.311184], [6.153538, 3.52689, 13.979977], [2.047841, 0.751826, 13.450333], [4.104834, 2.531183, 12.364682], [4.101126, -0.190546, 11.442314], [2.052397, 1.619818, 10.577072], [4.104569, 3.440805, 9.613427], [4.097782, 0.702532, 8.757973], [6.158989, 2.513002, 7.745421], [2.053842, -0.264708, 7.062476], [4.21046, 1.415137, 5.918182], [6.142374, 3.792297, 16.585218], [-0.016324, 5.629349, 17.211493], [6.13663, 7.425606, 18.249357], [6.158105, 4.721514, 19.172998], [-0.01998, 6.561644, 20.041292], [-0.020458, 3.789496, 21.017919], [4.07425, 6.650509, 0.849783], [6.169541, 8.493022, 1.723779], [6.168068, 5.814373, 2.498361], [4.133344, 7.565543, 3.65489], [4.411384, 4.973064, 4.373771], [6.142919, 6.473804, 15.324992], [-0.006194, 8.106751, 14.026161], [4.097872, 5.343288, 13.435052], [6.153984, 7.09567, 12.402972], [6.156584, 4.413777, 11.377584], [4.096616, 6.197426, 10.543736], [6.157511, 7.98502, 9.701436], [6.159017, 5.308406, 8.640212], [0.038308, 7.069474, 7.718672], [4.096394, 4.272742, 6.92978], [6.164147, 6.467437, 5.871029], [-0.017731, 8.395153, 16.626697], [2.031485, 1.041644, 17.244583], [-0.017984, 2.832106, 18.241708], [-0.018718, 0.151775, 19.220813], [2.027376, 1.968146, 20.086355], [2.029423, -0.757939, 20.999001], [6.1704, 2.082533, 0.961064], [-0.007516, 3.880341, 1.814523], [-0.009404, 1.135007, 2.780446], [6.167639, 2.827083, 3.954557], [6.167298, 0.040157, 4.445576], [-0.011895, 1.885714, 15.313654], [2.050037, 3.51978, 13.981374], [6.154423, 0.755435, 13.438633], [-0.003714, 2.531897, 12.365444], [0.002172, -0.189974, 11.440474], [6.157222, 1.61969, 10.561665], [0.002098, 3.441429, 9.613997], [0.010531, 0.703785, 8.758122], [2.055158, 2.474124, 7.727255], [6.161212, -0.268521, 7.13297], [-0.094682, 1.418941, 5.918621], [2.031391, 3.793948, 16.585518], [4.088892, 5.623247, 17.229256], [2.036295, 7.425489, 18.250336], [2.013975, 4.721865, 19.173717], [4.085623, 6.546496, 20.050982], [4.084674, 3.793239, 20.906526], [0.05612, 6.65011, 0.850348], [2.065207, 8.520779, 1.746981], [2.064292, 5.808993, 2.754114], [-0.007279, 7.565738, 3.654176], [-0.286854, 4.974258, 4.37418], [2.048255, 6.4776, 15.325876], [4.104315, 8.110216, 14.031572], [-5.8e-05, 5.342235, 13.437343], [2.051313, 7.10484, 12.401397], [2.0521, 4.411825, 11.381392], [0.007805, 6.197598, 10.545389], [2.053294, 7.992356, 9.67274], [2.054445, 5.282765, 8.628122], [4.072334, 7.070112, 7.716246], [0.012375, 4.272393, 6.930905], [2.058771, 6.27111, 5.694823]]}, "relaxed_by_dft_angstrom": {"symbols": ["Ag", "Ag", "Ag", "Ag", "Ag", "Ag", "Ag", "Ag", "Ag", "Sr", "Ag", "Ag", "Ag", "Ag", "Ag", "Ag", "Ag", "Ag", "Ag", "Ag", "Ag", "Ag", "Ag", "Ag", "Ag", "Ag", "Ag", "Ag", "Ag", "Ag", "Ag", "Ag", "Ag", "Ag", "Ag", "Ag", "Ag", "Ag", "Ag", "Ag", "Ag", "Ag", "Ag", "Ag", "Ag", "Ag", "Ag", "Ag", "Ag", "Ag", "Ag", "Ag", "Ag", "Ag", "Ag", "Ag", "Ag", "Ag", "Ag", "Ag", "Ag", "Ag", "Ag", "Ag", "Ag", "Ag", "Ag", "Ag", "Ag", "Ag", "Ag", "Ag", "Ag", "Ag", "Ag", "Ag", "Ag", "Ag", "Ag", "Ag", "Ag", "Ag", "Ag", "Ag", "Ag", "Ag", "Ag", "Ag"], "cell": [[8.2096, 0.0, 0.0], [0.0, 9.178612, 0.0], [-2.086607, -0.99435, 21.018016]], "positions": [[4.085597, 8.401171, 16.622958], [6.143904, 1.039129, 17.238634], [4.087152, 2.820247, 18.212091], [4.085296, 0.148852, 19.231654], [6.143552, 1.966943, 20.07959], [6.138778, -0.757379, 20.998162], [2.065471, 2.087316, 0.973806], [4.135669, 3.878139, 1.814758], [4.141365, 1.14664, 2.780668], [2.061005, 3.079055, 4.374319], [2.063891, 0.010372, 4.427843], [4.097455, 1.868736, 15.310904], [6.15331, 3.513092, 13.979734], [2.048742, 0.735142, 13.464904], [4.104294, 2.522453, 12.367873], [4.101139, -0.190098, 11.442325], [2.05233, 1.619653, 10.580125], [4.104062, 3.441746, 9.618834], [4.09643, 0.704569, 8.75596], [6.158456, 2.520734, 7.748629], [2.053404, -0.253157, 7.050141], [4.216372, 1.425466, 5.921465], [6.14193, 3.794818, 16.578227], [-0.017285, 5.628666, 17.204478], [6.134976, 7.426998, 18.239663], [6.157023, 4.721821, 19.173104], [-0.020102, 6.566395, 20.037802], [-0.020651, 3.790671, 21.017708], [4.074569, 6.650398, 0.85262], [6.170242, 8.491302, 1.727934], [6.16933, 5.814482, 2.502732], [4.135195, 7.574931, 3.665736], [4.404149, 4.980457, 4.370969], [6.140667, 6.457508, 15.320692], [-0.006059, 8.089603, 14.025775], [4.098694, 5.327069, 13.442789], [6.155178, 7.086747, 12.403178], [6.156603, 4.411017, 11.375698], [4.098489, 6.19814, 10.548435], [6.157616, 7.985552, 9.703763], [6.158419, 5.312771, 8.639477], [0.042507, 7.075641, 7.713879], [4.102315, 4.279878, 6.924514], [6.162015, 6.462672, 5.873835], [-0.016962, 8.398599, 16.618167], [2.030964, 1.040065, 17.238953], [-0.019459, 2.837684, 18.237101], [-0.018937, 0.153521, 19.218894], [2.027028, 1.967505, 20.078565], [2.030018, -0.757217, 20.998287], [6.170331, 2.083604, 0.956816], [-0.005596, 3.87911, 1.816394], [-0.013534, 1.146161, 2.780698], [6.168902, 2.844541, 3.970463], [6.168013, 0.046685, 4.44746], [-0.012718, 1.877273, 15.313569], [2.050895, 3.505894, 13.984392], [6.155205, 0.738297, 13.451733], [-0.003657, 2.522586, 12.367421], [0.001069, -0.190891, 11.441029], [6.156541, 1.617631, 10.563117], [0.00282, 3.442926, 9.620361], [0.011005, 0.70687, 8.757392], [2.054889, 2.488202, 7.72981], [6.161755, -0.268723, 7.128452], [-0.100078, 1.431608, 5.922913], [2.031959, 3.794483, 16.582534], [4.088435, 5.62168, 17.227583], [2.037221, 7.426002, 18.240405], [2.015074, 4.722585, 19.175577], [4.085869, 6.547717, 20.050888], [4.085115, 3.792242, 20.910263], [0.056137, 6.650089, 0.851229], [2.064832, 8.517534, 1.746488], [2.063417, 5.812962, 2.757094], [-0.006266, 7.575301, 3.666819], [-0.280323, 4.983322, 4.374166], [2.048786, 6.46067, 15.320605], [4.104733, 8.092203, 14.028511], [0.001288, 5.326149, 13.447114], [2.049921, 7.09901, 12.399481], [2.050806, 4.410485, 11.382782], [0.005612, 6.198393, 10.547038], [2.053073, 7.994213, 9.671401], [2.054493, 5.283877, 8.628911], [4.067765, 7.077696, 7.71699], [0.007018, 4.278073, 6.926109], [2.061284, 6.288316, 5.697492]]}}, {"cell": "Σ5(210) tilt boundary with one Sr", "site": "in place of one Ag, 0.0 Å from site 3, 12 neighbours at 3.15–3.21 Å and the next at 3.97", "energy_from_the_grain_eV": -1.068, "k_mesh": [4, 4, 2], "energy_eV": -665093.2408106591, "stress_GPa": [[0.294, 0.019, -0.0447], [0.019, 0.2423, -0.0212], [-0.0447, -0.0212, -1.4595]], "total_site_moment_bohr_magnetons": 0.0, "start_made_by": "relaxation in the learned potential PET-OMat", "start_angstrom": {"symbols": ["Ag", "Ag", "Ag", "Ag", "Ag", "Ag", "Ag", "Ag", "Ag", "Ag", "Ag", "Ag", "Ag", "Ag", "Ag", "Ag", "Ag", "Ag", "Ag", "Ag", "Ag", "Ag", "Ag", "Ag", "Ag", "Ag", "Ag", "Ag", "Ag", "Ag", "Ag", "Ag", "Ag", "Ag", "Ag", "Ag", "Ag", "Ag", "Ag", "Ag", "Ag", "Ag", "Ag", "Ag", "Ag", "Ag", "Ag", "Ag", "Ag", "Ag", "Ag", "Ag", "Ag", "Ag", "Ag", "Sr", "Ag", "Ag", "Ag", "Ag", "Ag", "Ag", "Ag", "Ag", "Ag", "Ag", "Ag", "Ag", "Ag", "Ag", "Ag", "Ag", "Ag", "Ag", "Ag", "Ag", "Ag", "Ag", "Ag", "Ag", "Ag", "Ag", "Ag", "Ag", "Ag", "Ag", "Ag", "Ag"], "cell": [[8.2096, 0.0, 0.0], [0.0, 9.178612, 0.0], [-2.086607, -0.99435, 21.018016]], "positions": [[4.088106, 8.286894, 16.634176], [6.082418, 0.884222, 17.455067], [4.088868, 2.680399, 18.406847], [4.08768, -0.072169, 19.330562], [6.145751, 1.79235, 20.186924], [6.15632, -0.973954, 21.065875], [2.068196, 1.863428, 0.989962], [4.118668, 3.683388, 1.852882], [4.116307, 0.978128, 2.794648], [2.065324, 2.766985, 3.837512], [2.064839, 0.00272, 4.415761], [4.096858, 1.816894, 15.317602], [5.998164, 3.711751, 13.984775], [2.101321, 0.905504, 13.178486], [4.100163, 2.694201, 12.24951], [4.101122, -0.03439, 11.303243], [2.04394, 1.828584, 10.422164], [4.102771, 3.640935, 9.594093], [4.104396, 0.948902, 8.62328], [6.160297, 2.731737, 7.589462], [2.053979, -0.043527, 7.024927], [4.111099, 1.763296, 5.716946], [5.987644, 3.69427, 16.666881], [-0.015402, 5.384669, 17.219583], [6.147449, 7.262521, 18.303226], [6.142431, 4.568834, 19.281668], [-0.017617, 6.37316, 20.10993], [-0.018009, 3.646569, 21.114228], [4.11752, 6.46133, 0.989922], [6.171805, 8.271562, 1.82572], [6.168393, 5.582312, 2.806418], [4.117487, 7.358093, 3.837554], [4.12122, 4.593537, 4.425948], [6.128331, 6.445241, 15.317189], [-0.004987, 8.162472, 13.978544], [4.09772, 5.602057, 13.312464], [6.157775, 7.281584, 12.340159], [6.155517, 4.598449, 11.372557], [4.102734, 6.399072, 10.477044], [6.181073, 8.211562, 9.612561], [6.163869, 5.533218, 8.649846], [-0.000284, 7.316663, 7.623094], [4.103051, 4.564136, 7.028232], [6.160461, 6.363159, 5.730102], [-0.015155, 8.142119, 16.655282], [2.095877, 0.884229, 17.456701], [-0.016078, 2.733246, 18.38477], [-0.016502, -0.020053, 19.249356], [2.029128, 1.793412, 20.188618], [2.017051, -0.973461, 21.066081], [6.171994, 1.864869, 1.001244], [0.015602, 3.681708, 1.847419], [0.015441, 0.979118, 2.793799], [6.167946, 2.76419, 3.834901], [6.170525, 0.001353, 4.41347], [-0.010931, 1.890188, 15.325532], [2.198805, 3.709549, 13.986594], [6.097551, 0.905577, 13.175177], [-0.003791, 2.751955, 12.269754], [-0.003075, 0.017735, 11.389342], [6.16111, 1.829103, 10.421846], [-0.001334, 3.647564, 9.575453], [-0.001219, 0.94117, 8.631871], [2.050123, 2.73095, 7.589805], [6.154419, -0.043604, 7.023484], [0.005454, 1.761612, 5.715245], [2.19175, 3.694195, 16.668174], [4.089977, 5.586141, 17.327774], [2.030305, 7.261809, 18.303412], [2.032775, 4.568594, 19.281464], [4.087473, 6.362878, 20.141963], [4.086021, 3.635782, 21.09775], [0.017537, 6.460278, 0.991088], [2.06705, 8.265823, 1.830362], [2.068196, 5.583291, 2.819758], [0.01119, 7.358091, 3.835196], [0.009311, 4.593122, 4.41249], [2.060782, 6.444551, 15.317554], [4.101091, 8.30927, 13.997246], [-0.005791, 5.402127, 13.431063], [2.043749, 7.282346, 12.340047], [2.048187, 4.598858, 11.373022], [-0.002868, 6.399937, 10.520935], [2.024367, 8.211472, 9.612826], [2.044045, 5.533825, 8.650575], [4.10552, 7.316766, 7.640537], [-0.000438, 4.565174, 7.009875], [2.06029, 6.363682, 5.733417]]}, "relaxed_by_dft_angstrom": {"symbols": ["Ag", "Ag", "Ag", "Ag", "Ag", "Ag", "Ag", "Ag", "Ag", "Ag", "Ag", "Ag", "Ag", "Ag", "Ag", "Ag", "Ag", "Ag", "Ag", "Ag", "Ag", "Ag", "Ag", "Ag", "Ag", "Ag", "Ag", "Ag", "Ag", "Ag", "Ag", "Ag", "Ag", "Ag", "Ag", "Ag", "Ag", "Ag", "Ag", "Ag", "Ag", "Ag", "Ag", "Ag", "Ag", "Ag", "Ag", "Ag", "Ag", "Ag", "Ag", "Ag", "Ag", "Ag", "Ag", "Sr", "Ag", "Ag", "Ag", "Ag", "Ag", "Ag", "Ag", "Ag", "Ag", "Ag", "Ag", "Ag", "Ag", "Ag", "Ag", "Ag", "Ag", "Ag", "Ag", "Ag", "Ag", "Ag", "Ag", "Ag", "Ag", "Ag", "Ag", "Ag", "Ag", "Ag", "Ag", "Ag"], "cell": [[8.2096, 0.0, 0.0], [0.0, 9.178612, 0.0], [-2.086607, -0.99435, 21.018016]], "positions": [[4.088106, 8.286894, 16.634176], [6.082418, 0.884222, 17.455067], [4.088868, 2.680399, 18.406847], [4.08768, -0.072169, 19.330562], [6.145751, 1.79235, 20.186924], [6.15632, -0.973954, 21.065875], [2.068196, 1.863428, 0.989962], [4.118668, 3.683388, 1.852882], [4.116307, 0.978128, 2.794648], [2.065324, 2.766985, 3.837512], [2.064839, 0.00272, 4.415761], [4.096858, 1.816894, 15.317602], [5.998164, 3.711751, 13.984775], [2.101321, 0.905504, 13.178486], [4.100163, 2.694201, 12.24951], [4.101122, -0.03439, 11.303243], [2.04394, 1.828584, 10.422164], [4.102771, 3.640935, 9.594093], [4.104396, 0.948902, 8.62328], [6.160297, 2.731737, 7.589462], [2.053979, -0.043527, 7.024927], [4.111099, 1.763296, 5.716946], [5.987644, 3.69427, 16.666881], [-0.015402, 5.384669, 17.219583], [6.147449, 7.262521, 18.303226], [6.142431, 4.568834, 19.281668], [-0.017617, 6.37316, 20.10993], [-0.018009, 3.646569, 21.114228], [4.11752, 6.46133, 0.989922], [6.171805, 8.271562, 1.82572], [6.168393, 5.582312, 2.806418], [4.117487, 7.358093, 3.837554], [4.12122, 4.593537, 4.425948], [6.128331, 6.445241, 15.317189], [-0.004987, 8.162472, 13.978544], [4.09772, 5.602057, 13.312464], [6.157775, 7.281584, 12.340159], [6.155517, 4.598449, 11.372557], [4.102734, 6.399072, 10.477044], [6.181073, 8.211562, 9.612561], [6.163869, 5.533218, 8.649846], [-0.000284, 7.316663, 7.623094], [4.103051, 4.564136, 7.028232], [6.160461, 6.363159, 5.730102], [-0.015155, 8.142119, 16.655282], [2.095877, 0.884229, 17.456701], [-0.016078, 2.733246, 18.38477], [-0.016502, -0.020053, 19.249356], [2.029128, 1.793412, 20.188618], [2.017051, -0.973461, 21.066081], [6.171994, 1.864869, 1.001244], [0.015602, 3.681708, 1.847419], [0.015441, 0.979118, 2.793799], [6.167946, 2.76419, 3.834901], [6.170525, 0.001353, 4.41347], [-0.010931, 1.890188, 15.325532], [2.198805, 3.709549, 13.986594], [6.097551, 0.905577, 13.175177], [-0.003791, 2.751955, 12.269754], [-0.003075, 0.017735, 11.389342], [6.16111, 1.829103, 10.421846], [-0.001334, 3.647564, 9.575453], [-0.001219, 0.94117, 8.631871], [2.050123, 2.73095, 7.589805], [6.154419, -0.043604, 7.023484], [0.005454, 1.761612, 5.715245], [2.19175, 3.694195, 16.668174], [4.089977, 5.586141, 17.327774], [2.030305, 7.261809, 18.303412], [2.032775, 4.568594, 19.281464], [4.087473, 6.362878, 20.141963], [4.086021, 3.635782, 21.09775], [0.017537, 6.460278, 0.991088], [2.06705, 8.265823, 1.830362], [2.068196, 5.583291, 2.819758], [0.01119, 7.358091, 3.835196], [0.009311, 4.593122, 4.41249], [2.060782, 6.444551, 15.317554], [4.101091, 8.30927, 13.997246], [-0.005791, 5.402127, 13.431063], [2.043749, 7.282346, 12.340047], [2.048187, 4.598858, 11.373022], [-0.002868, 6.399937, 10.520935], [2.024367, 8.211472, 9.612826], [2.044045, 5.533825, 8.650575], [4.10552, 7.316766, 7.640537], [-0.000438, 4.565174, 7.009875], [2.06029, 6.363682, 5.733417]]}}, {"cell": "Σ5(210) tilt boundary with one Sr", "site": "interstitial, 15 neighbours at 3.02–3.45 Å and the next at 4.12", "energy_from_the_grain_eV": -0.949, "k_mesh": [4, 4, 2], "energy_eV": -672696.9958812128, "stress_GPa": [[-0.6334, 0.0089, -0.0545], [0.0089, -1.3005, -0.2142], [-0.0545, -0.2142, -1.912]], "total_site_moment_bohr_magnetons": 0.0, "start_made_by": "relaxation in the learned potential PET-OMat", "start_angstrom": {"symbols": ["Ag", "Ag", "Ag", "Ag", "Ag", "Ag", "Ag", "Ag", "Ag", "Ag", "Ag", "Ag", "Ag", "Ag", "Ag", "Ag", "Ag", "Ag", "Ag", "Ag", "Ag", "Ag", "Ag", "Ag", "Ag", "Ag", "Ag", "Ag", "Ag", "Ag", "Ag", "Ag", "Ag", "Ag", "Ag", "Ag", "Ag", "Ag", "Ag", "Ag", "Ag", "Ag", "Ag", "Ag", "Ag", "Ag", "Ag", "Ag", "Ag", "Ag", "Ag", "Ag", "Ag", "Ag", "Ag", "Ag", "Ag", "Ag", "Ag", "Ag", "Ag", "Ag", "Ag", "Ag", "Ag", "Ag", "Ag", "Ag", "Ag", "Ag", "Ag", "Ag", "Ag", "Ag", "Ag", "Ag", "Ag", "Ag", "Ag", "Ag", "Ag", "Ag", "Ag", "Ag", "Ag", "Ag", "Ag", "Ag", "Sr"], "cell": [[8.2096, 0.0, 0.0], [0.0, 9.178612, 0.0], [-2.086607, -0.99435, 21.018016]], "positions": [[4.060458, 8.046789, 16.573684], [6.133503, 0.762851, 17.529605], [4.052521, 2.516573, 18.233906], [4.032826, -0.214742, 19.185001], [6.134264, 1.641499, 20.133958], [6.125063, -1.158463, 20.914023], [2.068344, 1.685257, 0.877266], [4.108475, 3.513466, 1.770665], [4.124307, 0.761382, 2.611833], [2.055942, 2.596286, 3.65021], [2.048473, -0.177412, 4.200292], [4.087833, 1.981693, 15.143082], [6.14477, 3.888732, 13.925432], [2.040586, 1.360228, 13.100608], [4.083153, 3.084344, 12.189131], [4.060684, 0.347023, 11.29515], [2.04378, 2.203146, 10.29256], [4.077328, 4.00543, 9.481195], [4.070675, 1.260586, 8.514347], [6.15, 2.230673, 10.248498], [2.046685, 0.130736, 6.869242], [4.02081, 1.489772, 5.428605], [6.134073, 3.436962, 16.548671], [-0.007337, 5.269247, 17.168834], [6.132195, 7.076323, 18.207836], [6.130449, 4.359379, 19.154523], [-0.028955, 6.167399, 19.985014], [-0.020249, 3.451975, 20.996499], [4.117348, 6.255851, 0.870568], [6.169934, 8.055521, 1.69842], [6.159562, 5.355421, 2.754215], [4.141162, 7.151612, 3.656158], [4.116696, 4.352526, 4.43276], [6.139308, 6.252781, 15.38554], [0.358011, 8.542847, 13.944669], [4.114672, 5.797889, 13.332822], [6.148481, 7.655846, 12.454956], [6.147768, 4.916141, 11.331631], [4.191802, 6.744177, 10.504429], [6.148739, 8.632427, 9.623015], [6.149019, 5.918348, 8.576268], [-0.005153, 7.687066, 7.688577], [3.797907, 5.100116, 6.96246], [6.155817, 6.382068, 5.665055], [0.001094, 8.046695, 16.583439], [2.029321, 0.725821, 17.11786], [0.004267, 2.517574, 18.233182], [0.018613, -0.213759, 19.198953], [2.02326, 1.613799, 20.043692], [2.028971, -1.180963, 20.945987], [6.152184, 1.685188, 0.849999], [0.005882, 3.523969, 1.793473], [-0.010859, 0.76916, 2.594298], [6.159517, 2.55084, 3.643162], [6.166731, -0.190141, 4.300555], [-0.019219, 1.983917, 15.142414], [2.042346, 3.974439, 13.968187], [6.14177, -0.164071, 15.063988], [0.001735, 3.084936, 12.191157], [0.025516, 0.345861, 11.297245], [6.1466, 1.3246, 12.903048], [0.01231, 4.005429, 9.484204], [0.019823, 1.260305, 8.513325], [2.044054, 2.934147, 7.267032], [6.148953, 0.125589, 6.922506], [0.080508, 1.496015, 5.424488], [2.030384, 3.461129, 16.545406], [4.067247, 5.27046, 17.169785], [2.030267, 7.078195, 18.205516], [2.028644, 4.373015, 19.167435], [4.081768, 6.172336, 19.994716], [4.070298, 3.449002, 20.996229], [-0.001464, 6.252195, 0.855302], [2.048462, 8.046774, 1.658214], [2.057343, 5.380869, 2.738853], [-0.03191, 7.145758, 3.647166], [-0.005671, 4.356426, 4.443975], [2.033469, 6.472951, 15.296199], [3.723198, 8.541485, 13.935849], [-0.034594, 5.797254, 13.333982], [2.038724, 7.510974, 12.116405], [2.043142, 4.87563, 11.37875], [-0.104284, 6.742479, 10.499774], [2.043678, 8.613796, 9.555052], [2.049024, 5.960581, 8.839837], [4.094837, 7.683388, 7.68957], [0.295234, 5.105323, 6.972252], [2.046965, 6.589967, 5.493075], [6.1548, 3.206474, 6.944198]]}, "relaxed_by_dft_angstrom": {"symbols": ["Ag", "Ag", "Ag", "Ag", "Ag", "Ag", "Ag", "Ag", "Ag", "Ag", "Ag", "Ag", "Ag", "Ag", "Ag", "Ag", "Ag", "Ag", "Ag", "Ag", "Ag", "Ag", "Ag", "Ag", "Ag", "Ag", "Ag", "Ag", "Ag", "Ag", "Ag", "Ag", "Ag", "Ag", "Ag", "Ag", "Ag", "Ag", "Ag", "Ag", "Ag", "Ag", "Ag", "Ag", "Ag", "Ag", "Ag", "Ag", "Ag", "Ag", "Ag", "Ag", "Ag", "Ag", "Ag", "Ag", "Ag", "Ag", "Ag", "Ag", "Ag", "Ag", "Ag", "Ag", "Ag", "Ag", "Ag", "Ag", "Ag", "Ag", "Ag", "Ag", "Ag", "Ag", "Ag", "Ag", "Ag", "Ag", "Ag", "Ag", "Ag", "Ag", "Ag", "Ag", "Ag", "Ag", "Ag", "Ag", "Sr"], "cell": [[8.2096, 0.0, 0.0], [0.0, 9.178612, 0.0], [-2.086607, -0.99435, 21.018016]], "positions": [[4.05714, 8.035503, 16.57298], [6.132025, 0.75616, 17.524289], [4.049403, 2.513985, 18.232253], [4.031114, -0.214662, 19.177908], [6.134601, 1.642089, 20.129355], [6.125548, -1.155364, 20.912319], [2.067561, 1.683873, 0.876513], [4.10796, 3.514266, 1.766869], [4.126529, 0.765856, 2.613572], [2.057412, 2.605105, 3.652647], [2.051332, -0.175803, 4.203943], [4.074343, 1.966737, 15.156289], [6.144861, 3.884374, 13.934124], [2.040118, 1.358552, 13.094809], [4.087219, 3.084926, 12.197697], [4.062381, 0.348106, 11.293899], [2.043815, 2.206624, 10.30028], [4.078774, 4.003201, 9.480787], [4.063646, 1.271561, 8.51074], [6.148481, 2.229822, 10.249624], [2.045463, 0.130298, 6.86709], [4.018029, 1.499432, 5.430197], [6.13542, 3.421928, 16.54738], [-0.012882, 5.260054, 17.162268], [6.132111, 7.072703, 18.20419], [6.130736, 4.358063, 19.155266], [-0.0315, 6.167486, 19.987128], [-0.020403, 3.451981, 20.998061], [4.119129, 6.25711, 0.870935], [6.170151, 8.059936, 1.701417], [6.161717, 5.356262, 2.756175], [4.145983, 7.155945, 3.659682], [4.11335, 4.359117, 4.437621], [6.135379, 6.23754, 15.387599], [0.370686, 8.540177, 13.94829], [4.118369, 5.797301, 13.337886], [6.14827, 7.657931, 12.452856], [6.147546, 4.913851, 11.331626], [4.194183, 6.744742, 10.501765], [6.147837, 8.627938, 9.619474], [6.148931, 5.917197, 8.577323], [-0.007355, 7.691751, 7.676825], [3.795751, 5.102248, 6.964762], [6.154905, 6.401604, 5.671717], [0.005076, 8.037058, 16.580568], [2.02938, 0.719954, 17.102679], [0.005388, 2.512794, 18.231533], [0.01898, -0.214269, 19.19096], [2.022521, 1.61393, 20.039417], [2.028534, -1.178548, 20.943252], [6.153624, 1.688006, 0.847562], [0.006943, 3.525708, 1.790905], [-0.011801, 0.771943, 2.598758], [6.160717, 2.564448, 3.643904], [6.164223, -0.18147, 4.310951], [-0.008193, 1.96786, 15.151075], [2.044982, 3.971681, 13.96903], [6.141634, -0.179947, 15.062704], [-0.0017, 3.086621, 12.199476], [0.023748, 0.346336, 11.293426], [6.148867, 1.323131, 12.912814], [0.010451, 4.002552, 9.48333], [0.025979, 1.270779, 8.512487], [2.042336, 2.943573, 7.24373], [6.15039, 0.133935, 6.926183], [0.084352, 1.502623, 5.42423], [2.028032, 3.46345, 16.543569], [4.070769, 5.258681, 17.164744], [2.029311, 7.068998, 18.205071], [2.027521, 4.375217, 19.168084], [4.084065, 6.174853, 19.99511], [4.070457, 3.450198, 20.993349], [-0.002156, 6.254963, 0.85803], [2.049323, 8.048912, 1.659537], [2.057673, 5.385949, 2.742473], [-0.035248, 7.152884, 3.655581], [0.000462, 4.362789, 4.449664], [2.034315, 6.452225, 15.296619], [3.709202, 8.540704, 13.943807], [-0.036606, 5.796282, 13.344327], [2.03962, 7.508419, 12.111379], [2.042762, 4.873598, 11.37635], [-0.107409, 6.742736, 10.501739], [2.045505, 8.615616, 9.552457], [2.048344, 5.962793, 8.842793], [4.096369, 7.68767, 7.672213], [0.296167, 5.109999, 6.974128], [2.04886, 6.591875, 5.49351], [6.15483, 3.208567, 6.939009]]}}, {"cell": "clean Σ9(221) tilt boundary", "dft_version": "0.2.0", "k_mesh": [4, 4, 2], "energy_eV": -729973.9654584253, "stress_GPa": [[0.9094, 0.0, -0.0], [0.0, -0.1898, 0.0012], [-0.0, 0.0012, -0.1653]], "total_site_moment_bohr_magnetons": 0.0, "start_made_by": "relaxation in the learned potential PET-OMat", "start_angstrom": {"symbols": ["Ag", "Ag", "Ag", "Ag", "Ag", "Ag", "Ag", "Ag", "Ag", "Ag", "Ag", "Ag", "Ag", "Ag", "Ag", "Ag", "Ag", "Ag", "Ag", "Ag", "Ag", "Ag", "Ag", "Ag", "Ag", "Ag", "Ag", "Ag", "Ag", "Ag", "Ag", "Ag", "Ag", "Ag", "Ag", "Ag", "Ag", "Ag", "Ag", "Ag", "Ag", "Ag", "Ag", "Ag", "Ag", "Ag", "Ag", "Ag", "Ag", "Ag", "Ag", "Ag", "Ag", "Ag", "Ag", "Ag", "Ag", "Ag", "Ag", "Ag", "Ag", "Ag", "Ag", "Ag", "Ag", "Ag", "Ag", "Ag", "Ag", "Ag", "Ag", "Ag", "Ag", "Ag", "Ag", "Ag", "Ag", "Ag", "Ag", "Ag", "Ag", "Ag", "Ag", "Ag", "Ag", "Ag", "Ag", "Ag", "Ag", "Ag", "Ag", "Ag", "Ag", "Ag", "Ag", "Ag"], "cell": [[8.707596, 0.0, -0.0], [-0.0, 8.707596, -0.0], [0.0, -0.87076, 22.539511]], "positions": [[0.721107, 5.164327, 16.982692], [2.172373, 0.85327, 18.207372], [0.721107, 3.188183, 18.85959], [2.172373, 5.669962, 19.395938], [0.721107, -0.659623, 20.12996], [2.172373, 1.745143, 20.911504], [0.721107, 4.210205, 21.51801], [2.172373, 6.636723, 22.15543], [0.721107, 1.18628, 0.41057], [2.172373, 3.612797, 1.04799], [0.721107, 6.07786, 1.654497], [2.172373, 8.482626, 2.43604], [0.721107, 2.153041, 3.170062], [2.172373, 4.634819, 3.706411], [0.721107, 6.969732, 4.358628], [2.172373, 2.658675, 5.583309], [2.172373, 7.520952, 16.382705], [0.721107, 1.277627, 15.784224], [2.172373, 3.648886, 15.05628], [0.721107, 6.07953, 14.312937], [2.172373, -0.187838, 13.683051], [0.721107, 2.218915, 13.018023], [2.172373, 4.634779, 12.289835], [0.721107, 7.057175, 11.613167], [2.172373, 0.765828, 10.952833], [0.721107, 3.188224, 10.276165], [2.172373, 5.604088, 9.547977], [0.721107, 8.010841, 8.882949], [2.172373, 1.743473, 8.253064], [0.721107, 4.174116, 7.50972], [2.172373, 6.545376, 6.781776], [0.721107, 0.302051, 6.183296], [3.623639, 5.164327, 16.982692], [5.074905, 0.85327, 18.207372], [3.623639, 3.188183, 18.85959], [5.074905, 5.669962, 19.395938], [3.623639, -0.659623, 20.12996], [5.074905, 1.745143, 20.911504], [3.623639, 4.210205, 21.51801], [5.074905, 6.636723, 22.15543], [3.623639, 1.18628, 0.41057], [5.074905, 3.612797, 1.04799], [3.623639, 6.07786, 1.654497], [5.074905, 8.482626, 2.43604], [3.623639, 2.153041, 3.170062], [5.074905, 4.634819, 3.706411], [3.623639, 6.969732, 4.358628], [5.074905, 2.658675, 5.583309], [5.074905, 7.520952, 16.382705], [3.623639, 1.277627, 15.784224], [5.074905, 3.648886, 15.05628], [3.623639, 6.07953, 14.312937], [5.074905, -0.187838, 13.683051], [3.623639, 2.218915, 13.018023], [5.074905, 4.634779, 12.289835], [3.623639, 7.057175, 11.613167], [5.074905, 0.765828, 10.952833], [3.623639, 3.188224, 10.276165], [5.074905, 5.604088, 9.547977], [3.623639, 8.010841, 8.882949], [5.074905, 1.743473, 8.253064], [3.623639, 4.174116, 7.50972], [5.074905, 6.545376, 6.781776], [3.623639, 0.302051, 6.183296], [6.526171, 5.164327, 16.982692], [7.977437, 0.85327, 18.207372], [6.526171, 3.188183, 18.85959], [7.977437, 5.669962, 19.395938], [6.526171, -0.659623, 20.12996], [7.977437, 1.745143, 20.911504], [6.526171, 4.210205, 21.51801], [7.977437, 6.636723, 22.15543], [6.526171, 1.18628, 0.41057], [7.977437, 3.612797, 1.04799], [6.526171, 6.07786, 1.654497], [7.977437, 8.482626, 2.43604], [6.526171, 2.153041, 3.170062], [7.977437, 4.634819, 3.706411], [6.526171, 6.969732, 4.358628], [7.977437, 2.658675, 5.583309], [7.977437, 7.520952, 16.382705], [6.526171, 1.277627, 15.784224], [7.977437, 3.648886, 15.05628], [6.526171, 6.07953, 14.312937], [7.977437, -0.187838, 13.683051], [6.526171, 2.218915, 13.018023], [7.977437, 4.634779, 12.289835], [6.526171, 7.057175, 11.613167], [7.977437, 0.765828, 10.952833], [6.526171, 3.188224, 10.276165], [7.977437, 5.604088, 9.547977], [6.526171, 8.010841, 8.882949], [7.977437, 1.743473, 8.253064], [6.526171, 4.174116, 7.50972], [7.977437, 6.545376, 6.781776], [6.526171, 0.302051, 6.183296]]}, "relaxed_by_dft_angstrom": {"symbols": ["Ag", "Ag", "Ag", "Ag", "Ag", "Ag", "Ag", "Ag", "Ag", "Ag", "Ag", "Ag", "Ag", "Ag", "Ag", "Ag", "Ag", "Ag", "Ag", "Ag", "Ag", "Ag", "Ag", "Ag", "Ag", "Ag", "Ag", "Ag", "Ag", "Ag", "Ag", "Ag", "Ag", "Ag", "Ag", "Ag", "Ag", "Ag", "Ag", "Ag", "Ag", "Ag", "Ag", "Ag", "Ag", "Ag", "Ag", "Ag", "Ag", "Ag", "Ag", "Ag", "Ag", "Ag", "Ag", "Ag", "Ag", "Ag", "Ag", "Ag", "Ag", "Ag", "Ag", "Ag", "Ag", "Ag", "Ag", "Ag", "Ag", "Ag", "Ag", "Ag", "Ag", "Ag", "Ag", "Ag", "Ag", "Ag", "Ag", "Ag", "Ag", "Ag", "Ag", "Ag", "Ag", "Ag", "Ag", "Ag", "Ag", "Ag", "Ag", "Ag", "Ag", "Ag", "Ag", "Ag"], "cell": [[8.707596, 0.0, 0.0], [0.0, 8.707596, 0.0], [0.0, -0.87076, 22.539511]], "positions": [[0.721107, 5.164327, 16.982692], [2.172373, 0.85327, 18.207372], [0.721107, 3.188183, 18.85959], [2.172373, 5.669962, 19.395938], [0.721107, -0.659623, 20.12996], [2.172373, 1.745143, 20.911504], [0.721107, 4.210205, 21.51801], [2.172373, 6.636723, 22.15543], [0.721107, 1.18628, 0.41057], [2.172373, 3.612797, 1.04799], [0.721107, 6.07786, 1.654497], [2.172373, 8.482626, 2.43604], [0.721107, 2.153041, 3.170062], [2.172373, 4.634819, 3.706411], [0.721107, 6.969732, 4.358628], [2.172373, 2.658675, 5.583309], [2.172373, 7.520952, 16.382705], [0.721107, 1.277627, 15.784224], [2.172373, 3.648886, 15.05628], [0.721107, 6.07953, 14.312937], [2.172373, -0.187838, 13.683051], [0.721107, 2.218915, 13.018023], [2.172373, 4.634779, 12.289835], [0.721107, 7.057175, 11.613167], [2.172373, 0.765828, 10.952833], [0.721107, 3.188224, 10.276165], [2.172373, 5.604088, 9.547977], [0.721107, 8.010841, 8.882949], [2.172373, 1.743473, 8.253064], [0.721107, 4.174116, 7.50972], [2.172373, 6.545376, 6.781776], [0.721107, 0.302051, 6.183296], [3.623639, 5.164327, 16.982692], [5.074905, 0.85327, 18.207372], [3.623639, 3.188183, 18.85959], [5.074905, 5.669962, 19.395938], [3.623639, -0.659623, 20.12996], [5.074905, 1.745143, 20.911504], [3.623639, 4.210205, 21.51801], [5.074905, 6.636723, 22.15543], [3.623639, 1.18628, 0.41057], [5.074905, 3.612797, 1.04799], [3.623639, 6.07786, 1.654497], [5.074905, 8.482626, 2.43604], [3.623639, 2.153041, 3.170062], [5.074905, 4.634819, 3.706411], [3.623639, 6.969732, 4.358628], [5.074905, 2.658675, 5.583309], [5.074905, 7.520952, 16.382705], [3.623639, 1.277627, 15.784224], [5.074905, 3.648886, 15.05628], [3.623639, 6.07953, 14.312937], [5.074905, -0.187838, 13.683051], [3.623639, 2.218915, 13.018023], [5.074905, 4.634779, 12.289835], [3.623639, 7.057175, 11.613167], [5.074905, 0.765828, 10.952833], [3.623639, 3.188224, 10.276165], [5.074905, 5.604088, 9.547977], [3.623639, 8.010841, 8.882949], [5.074905, 1.743473, 8.253064], [3.623639, 4.174116, 7.50972], [5.074905, 6.545376, 6.781776], [3.623639, 0.302051, 6.183296], [6.526171, 5.164327, 16.982692], [7.977437, 0.85327, 18.207372], [6.526171, 3.188183, 18.85959], [7.977437, 5.669962, 19.395938], [6.526171, -0.659623, 20.12996], [7.977437, 1.745143, 20.911504], [6.526171, 4.210205, 21.51801], [7.977437, 6.636723, 22.15543], [6.526171, 1.18628, 0.41057], [7.977437, 3.612797, 1.04799], [6.526171, 6.07786, 1.654497], [7.977437, 8.482626, 2.43604], [6.526171, 2.153041, 3.170062], [7.977437, 4.634819, 3.706411], [6.526171, 6.969732, 4.358628], [7.977437, 2.658675, 5.583309], [7.977437, 7.520952, 16.382705], [6.526171, 1.277627, 15.784224], [7.977437, 3.648886, 15.05628], [6.526171, 6.07953, 14.312937], [7.977437, -0.187838, 13.683051], [6.526171, 2.218915, 13.018023], [7.977437, 4.634779, 12.289835], [6.526171, 7.057175, 11.613167], [7.977437, 0.765828, 10.952833], [6.526171, 3.188224, 10.276165], [7.977437, 5.604088, 9.547977], [6.526171, 8.010841, 8.882949], [7.977437, 1.743473, 8.253064], [6.526171, 4.174116, 7.50972], [7.977437, 6.545376, 6.781776], [6.526171, 0.302051, 6.183296]]}}, {"cell": "Σ9(221) tilt boundary with one Sr", "site": "in place of one Ag, 0.6 Å from site 3, with like sites only 2.90 Å apart, 13 neighbours at 2.88–3.48 Å and the next at 3.76", "energy_from_the_grain_eV": -0.715, "k_mesh": [4, 4, 2], "energy_eV": -725925.6586925744, "stress_GPa": [[0.1179, -0.0, -0.0], [-0.0, -1.0714, -0.2029], [-0.0, -0.2029, -1.0777]], "total_site_moment_bohr_magnetons": 0.0, "start_made_by": "relaxation in the learned potential PET-OMat", "start_angstrom": {"symbols": ["Ag", "Ag", "Ag", "Ag", "Ag", "Ag", "Ag", "Ag", "Ag", "Ag", "Ag", "Ag", "Ag", "Ag", "Ag", "Ag", "Ag", "Ag", "Ag", "Ag", "Ag", "Ag", "Ag", "Ag", "Ag", "Ag", "Ag", "Ag", "Ag", "Ag", "Ag", "Ag", "Ag", "Ag", "Ag", "Ag", "Ag", "Ag", "Ag", "Ag", "Ag", "Ag", "Ag", "Ag", "Ag", "Ag", "Ag", "Ag", "Ag", "Ag", "Ag", "Ag", "Ag", "Ag", "Ag", "Ag", "Ag", "Ag", "Ag", "Ag", "Ag", "Ag", "Ag", "Sr", "Ag", "Ag", "Ag", "Ag", "Ag", "Ag", "Ag", "Ag", "Ag", "Ag", "Ag", "Ag", "Ag", "Ag", "Ag", "Ag", "Ag", "Ag", "Ag", "Ag", "Ag", "Ag", "Ag", "Ag", "Ag", "Ag", "Ag", "Ag", "Ag", "Ag", "Ag", "Ag"], "cell": [[8.707596, 0.0, 0.0], [0.0, 8.707596, 0.0], [0.0, -0.87076, 22.539511]], "positions": [[0.720809, 5.154758, 16.985878], [2.170762, 0.831988, 18.200129], [0.719606, 3.169791, 18.85343], [2.169033, 5.652309, 19.375381], [0.71988, -0.67914, 20.123901], [2.171973, 1.694168, 20.868878], [0.705756, 4.192754, 21.488997], [2.169845, 6.60906, 22.125246], [0.723807, 1.140081, 0.454256], [2.157206, 3.569104, 0.906247], [0.699701, 6.084747, 1.60644], [2.215809, 8.405373, 2.462565], [0.726394, 2.006087, 3.296733], [2.04531, 4.519556, 3.459889], [0.767825, 6.945748, 4.401529], [2.099033, 2.992725, 5.642585], [2.171428, 7.517186, 16.386181], [0.719847, 1.290493, 15.807838], [2.175336, 3.656771, 15.066291], [0.721934, 6.09913, 14.338701], [2.173315, -0.157065, 13.707666], [0.723845, 2.235368, 13.043619], [2.175855, 4.666438, 12.324723], [0.723162, 7.108865, 11.661545], [2.174831, 0.79857, 10.958858], [0.720174, 3.225355, 10.34652], [2.178016, 5.674705, 9.630482], [0.735992, 8.063377, 8.892374], [2.168053, 1.797858, 8.246304], [0.686733, 4.229428, 7.675622], [2.146428, 6.536069, 6.849908], [0.64856, 0.372005, 6.196293], [3.624583, 5.169682, 16.980055], [5.078404, 0.831988, 18.200129], [3.624583, 3.163025, 18.810806], [5.080133, 5.652309, 19.375381], [3.624583, -0.697971, 20.101874], [5.077193, 1.694168, 20.868878], [3.624583, 4.189521, 21.439702], [5.079321, 6.60906, 22.125246], [3.624583, 1.122879, 0.380111], [5.09196, 3.569104, 0.906247], [3.624583, 6.022839, 1.575976], [5.033357, 8.405373, 2.462565], [3.624583, 2.218588, 3.038857], [5.203856, 4.519556, 3.459889], [3.624583, 6.47176, 4.392122], [5.150133, 2.992725, 5.642585], [5.077738, 7.517186, 16.386181], [3.624583, 1.289567, 15.79534], [5.07383, 3.656771, 15.066291], [3.624583, 6.099047, 14.329646], [5.075851, -0.157065, 13.707666], [3.624583, 2.238863, 13.026336], [5.073311, 4.666438, 12.324723], [3.624583, 7.110056, 11.659209], [5.074335, 0.79857, 10.958858], [3.624583, 3.218838, 10.308779], [5.07115, 5.674705, 9.630482], [3.624583, 8.073051, 8.869543], [5.081113, 1.797858, 8.246304], [3.624583, 4.231815, 7.627771], [5.102738, 6.536069, 6.849908], [3.624583, 0.391311, 5.587189], [6.528357, 5.154758, 16.985878], [7.978381, 0.846992, 18.228186], [6.52956, 3.169791, 18.85343], [7.978381, 5.661142, 19.384017], [6.529286, -0.67914, 20.123901], [7.978381, 1.716732, 20.946429], [6.54341, 4.192754, 21.488997], [7.978381, 6.635641, 22.135329], [6.52536, 1.140081, 0.454256], [7.978381, 3.553776, 1.100431], [6.549466, 6.084747, 1.60644], [7.978381, 8.419294, 2.471021], [6.522772, 2.006087, 3.296733], [7.978381, 4.635068, 3.694828], [6.481341, 6.945748, 4.401529], [7.978381, 2.778053, 5.667803], [7.978381, 7.518933, 16.415087], [6.529319, 1.290493, 15.807838], [7.978381, 3.65414, 15.070143], [6.527233, 6.09913, 14.338701], [7.978381, -0.162885, 13.727443], [6.525321, 2.235368, 13.043619], [7.978381, 4.669867, 12.340495], [6.526004, 7.108865, 11.661545], [7.978381, 0.788308, 10.987677], [6.528992, 3.225355, 10.34652], [7.978381, 5.691177, 9.639904], [6.513174, 8.063377, 8.892374], [7.978381, 1.777947, 8.323815], [6.562433, 4.229428, 7.675622], [7.978381, 6.573794, 6.810832], [6.600606, 0.372005, 6.196293]]}, "relaxed_by_dft_angstrom": {"symbols": ["Ag", "Ag", "Ag", "Ag", "Ag", "Ag", "Ag", "Ag", "Ag", "Ag", "Ag", "Ag", "Ag", "Ag", "Ag", "Ag", "Ag", "Ag", "Ag", "Ag", "Ag", "Ag", "Ag", "Ag", "Ag", "Ag", "Ag", "Ag", "Ag", "Ag", "Ag", "Ag", "Ag", "Ag", "Ag", "Ag", "Ag", "Ag", "Ag", "Ag", "Ag", "Ag", "Ag", "Ag", "Ag", "Ag", "Ag", "Ag", "Ag", "Ag", "Ag", "Ag", "Ag", "Ag", "Ag", "Ag", "Ag", "Ag", "Ag", "Ag", "Ag", "Ag", "Ag", "Sr", "Ag", "Ag", "Ag", "Ag", "Ag", "Ag", "Ag", "Ag", "Ag", "Ag", "Ag", "Ag", "Ag", "Ag", "Ag", "Ag", "Ag", "Ag", "Ag", "Ag", "Ag", "Ag", "Ag", "Ag", "Ag", "Ag", "Ag", "Ag", "Ag", "Ag", "Ag", "Ag"], "cell": [[8.707596, 0.0, 0.0], [0.0, 8.707596, 0.0], [0.0, -0.87076, 22.539511]], "positions": [[0.718989, 5.163767, 16.987664], [2.169824, 0.833924, 18.203649], [0.719962, 3.172137, 18.835543], [2.167991, 5.657401, 19.373192], [0.721312, -0.68601, 20.114094], [2.170336, 1.697871, 20.862906], [0.706136, 4.189188, 21.481136], [2.170666, 6.606121, 22.124908], [0.722815, 1.139832, 0.444682], [2.156976, 3.569855, 0.907509], [0.701229, 6.079992, 1.606011], [2.215632, 8.406721, 2.455451], [0.728879, 1.995939, 3.300837], [2.04691, 4.518494, 3.468237], [0.772361, 6.947204, 4.400121], [2.100508, 2.992269, 5.6421], [2.171824, 7.52226, 16.399769], [0.719592, 1.296571, 15.814483], [2.173273, 3.653764, 15.083776], [0.723417, 6.106118, 14.344242], [2.173062, -0.156706, 13.715714], [0.723914, 2.236523, 13.046366], [2.175638, 4.662826, 12.33621], [0.722831, 7.106511, 11.662189], [2.175434, 0.797684, 10.963397], [0.720754, 3.226004, 10.34387], [2.180347, 5.66836, 9.636898], [0.733592, 8.060769, 8.89097], [2.169977, 1.790843, 8.244003], [0.690155, 4.232683, 7.666123], [2.146771, 6.544554, 6.854531], [0.64836, 0.370991, 6.193639], [3.624583, 5.173703, 16.982177], [5.079342, 0.833924, 18.203649], [3.624583, 3.164307, 18.796703], [5.081175, 5.657401, 19.373192], [3.624583, -0.703974, 20.086249], [5.07883, 1.697871, 20.862906], [3.624583, 4.187433, 21.431627], [5.078501, 6.606121, 22.124908], [3.624583, 1.122804, 0.363357], [5.09219, 3.569855, 0.907509], [3.624583, 6.019954, 1.579193], [5.033534, 8.406721, 2.455451], [3.624583, 2.212686, 3.025472], [5.202256, 4.518494, 3.468237], [3.624583, 6.464864, 4.402171], [5.148658, 2.992269, 5.6421], [5.077342, 7.52226, 16.399769], [3.624583, 1.295888, 15.803219], [5.075893, 3.653764, 15.083776], [3.624583, 6.102155, 14.338511], [5.076104, -0.156706, 13.715714], [3.624583, 2.242188, 13.032846], [5.073528, 4.662826, 12.33621], [3.624583, 7.107691, 11.664088], [5.073732, 0.797684, 10.963397], [3.624583, 3.215083, 10.30796], [5.068819, 5.66836, 9.636898], [3.624583, 8.07209, 8.871576], [5.079189, 1.790843, 8.244003], [3.624583, 4.236065, 7.617668], [5.102395, 6.544554, 6.854531], [3.624583, 0.396471, 5.564868], [6.530177, 5.163767, 16.987664], [7.978381, 0.846987, 18.230846], [6.529204, 3.172137, 18.835543], [7.978381, 5.667241, 19.384177], [6.527854, -0.68601, 20.114094], [7.978381, 1.716116, 20.937674], [6.54303, 4.189188, 21.481136], [7.978381, 6.632363, 22.137708], [6.526351, 1.139832, 0.444682], [7.978381, 3.550695, 1.09961], [6.547937, 6.079992, 1.606011], [7.978381, 8.418508, 2.473534], [6.520287, 1.995939, 3.300837], [7.978381, 4.638218, 3.697251], [6.476805, 6.947204, 4.400121], [7.978381, 2.78304, 5.664993], [7.978381, 7.526724, 16.422396], [6.529574, 1.296571, 15.814483], [7.978381, 3.651678, 15.084281], [6.525749, 6.106118, 14.344242], [7.978381, -0.161441, 13.729801], [6.525252, 2.236523, 13.046366], [7.978381, 4.668158, 12.350961], [6.526335, 7.106511, 11.662189], [7.978381, 0.7902, 10.987633], [6.528412, 3.226004, 10.34387], [7.978381, 5.686619, 9.640528], [6.515574, 8.060769, 8.89097], [7.978381, 1.77999, 8.319514], [6.559011, 4.232683, 7.666123], [7.978381, 6.564747, 6.79974], [6.600806, 0.370991, 6.193639]]}}, {"cell": "Σ9(221) tilt boundary with one Sr", "site": "in place of one Ag, 0.7 Å from site 2, with like sites only 2.90 Å apart, 15 neighbours at 2.87–3.75 Å and the next at 4.05", "energy_from_the_grain_eV": -0.647, "k_mesh": [4, 4, 2], "energy_eV": -725925.5965532241, "stress_GPa": [[0.1068, -0.0, -0.0], [-0.0, -1.2025, 0.297], [-0.0, 0.297, -1.0093]], "total_site_moment_bohr_magnetons": 0.0, "start_made_by": "relaxation in the learned potential PET-OMat", "start_angstrom": {"symbols": ["Ag", "Ag", "Ag", "Ag", "Ag", "Ag", "Ag", "Ag", "Ag", "Ag", "Ag", "Ag", "Ag", "Ag", "Ag", "Ag", "Ag", "Ag", "Ag", "Ag", "Ag", "Ag", "Ag", "Ag", "Ag", "Ag", "Ag", "Ag", "Ag", "Ag", "Ag", "Ag", "Ag", "Ag", "Ag", "Ag", "Ag", "Ag", "Ag", "Ag", "Ag", "Ag", "Ag", "Ag", "Ag", "Ag", "Ag", "Ag", "Ag", "Ag", "Ag", "Ag", "Ag", "Ag", "Ag", "Ag", "Ag", "Ag", "Ag", "Ag", "Ag", "Ag", "Ag", "Ag", "Ag", "Ag", "Sr", "Ag", "Ag", "Ag", "Ag", "Ag", "Ag", "Ag", "Ag", "Ag", "Ag", "Ag", "Ag", "Ag", "Ag", "Ag", "Ag", "Ag", "Ag", "Ag", "Ag", "Ag", "Ag", "Ag", "Ag", "Ag", "Ag", "Ag", "Ag", "Ag"], "cell": [[8.707596, 0.0, 0.0], [0.0, 8.707596, 0.0], [0.0, -0.87076, 22.539511]], "positions": [[0.676701, 5.224179, 17.03167], [2.173317, 0.736077, 18.296689], [0.794512, 3.128294, 18.861552], [2.173317, 5.64848, 19.433546], [0.757503, -0.708228, 20.31008], [2.173317, 1.720634, 20.982276], [0.707711, 4.161306, 21.527292], [2.173317, 6.551221, 22.256644], [0.724718, 1.144769, 0.485092], [2.173317, 3.584195, 1.087871], [0.722238, 6.021193, 1.701274], [2.173317, 8.438795, 2.502652], [0.72178, 2.118055, 3.201696], [2.173317, 4.600618, 3.745647], [0.718231, 6.925072, 4.394129], [2.173317, 2.639497, 5.607075], [2.173317, 7.547848, 16.351495], [0.721336, 1.449703, 15.90452], [2.173317, 3.744621, 15.095619], [0.743444, 6.094642, 14.260263], [2.173317, -0.103778, 13.729657], [0.722376, 2.293917, 13.064463], [2.173317, 4.655621, 12.265838], [0.736994, 7.092436, 11.585412], [2.173317, 0.814041, 10.991377], [0.723044, 3.214415, 10.270175], [2.173317, 5.621063, 9.537076], [0.725897, 8.043056, 8.887721], [2.173317, 1.753737, 8.266905], [0.72363, 4.183604, 7.501022], [2.173317, 6.55918, 6.807907], [0.721885, 0.296713, 6.17798], [3.669933, 5.224179, 17.03167], [4.994915, 0.514526, 18.273939], [3.552123, 3.128294, 18.861552], [5.05014, 5.686556, 19.47198], [3.589131, -0.708228, 20.31008], [5.071169, 1.701805, 20.902554], [3.638923, 4.161306, 21.527292], [5.080774, 6.568375, 22.246232], [3.621916, 1.144769, 0.485092], [5.076815, 3.573472, 1.051403], [3.624396, 6.021193, 1.701274], [5.079746, 8.44076, 2.483335], [3.624854, 2.118055, 3.201696], [5.075509, 4.596028, 3.712321], [3.628403, 6.925072, 4.394129], [5.076573, 2.651867, 5.592493], [4.949163, 7.66074, 16.113405], [3.625298, 1.449703, 15.90452], [5.117334, 3.754671, 15.0894], [3.603191, 6.094642, 14.260263], [5.060083, -0.114903, 13.542107], [3.624258, 2.293917, 13.064463], [5.072692, 4.677508, 12.256318], [3.609641, 7.092436, 11.585412], [5.074067, 0.828769, 10.915828], [3.62359, 3.214415, 10.270175], [5.070885, 5.629421, 9.525789], [3.620738, 8.043056, 8.887721], [5.076087, 1.76268, 8.23844], [3.623004, 4.183604, 7.501022], [5.074435, 6.560291, 6.80159], [3.624749, 0.296713, 6.17798], [6.527115, 5.696755, 17.012393], [8.059315, 0.514526, 18.273939], [6.527115, 3.0985, 18.235005], [8.00409, 5.686556, 19.47198], [6.527115, -0.709993, 20.260109], [7.983062, 1.701805, 20.902554], [6.527115, 4.146936, 21.497335], [7.973456, 6.568375, 22.246232], [6.527115, 1.152552, 0.44635], [7.977416, 3.573472, 1.051403], [6.527115, 6.01998, 1.693913], [7.974485, 8.44076, 2.483335], [6.527115, 2.119618, 3.183753], [7.978721, 4.596028, 3.712321], [6.527115, 6.917507, 4.388667], [7.977657, 2.651867, 5.592493], [8.105067, 7.66074, 16.113405], [6.527115, 1.251723, 15.678067], [7.936897, 3.754671, 15.0894], [6.527115, 6.153887, 14.225001], [7.994147, -0.114903, 13.542107], [6.527115, 2.305852, 12.997052], [7.981538, 4.677508, 12.256318], [6.527115, 7.09402, 11.542795], [7.980163, 0.828769, 10.915828], [6.527115, 3.231425, 10.248769], [7.983345, 5.629421, 9.525789], [6.527115, 8.045247, 8.859643], [7.978144, 1.76268, 8.23844], [6.527115, 4.191132, 7.492022], [7.979796, 6.560291, 6.80159], [6.527115, 0.299812, 6.154684]]}, "relaxed_by_dft_angstrom": {"symbols": ["Ag", "Ag", "Ag", "Ag", "Ag", "Ag", "Ag", "Ag", "Ag", "Ag", "Ag", "Ag", "Ag", "Ag", "Ag", "Ag", "Ag", "Ag", "Ag", "Ag", "Ag", "Ag", "Ag", "Ag", "Ag", "Ag", "Ag", "Ag", "Ag", "Ag", "Ag", "Ag", "Ag", "Ag", "Ag", "Ag", "Ag", "Ag", "Ag", "Ag", "Ag", "Ag", "Ag", "Ag", "Ag", "Ag", "Ag", "Ag", "Ag", "Ag", "Ag", "Ag", "Ag", "Ag", "Ag", "Ag", "Ag", "Ag", "Ag", "Ag", "Ag", "Ag", "Ag", "Ag", "Ag", "Ag", "Sr", "Ag", "Ag", "Ag", "Ag", "Ag", "Ag", "Ag", "Ag", "Ag", "Ag", "Ag", "Ag", "Ag", "Ag", "Ag", "Ag", "Ag", "Ag", "Ag", "Ag", "Ag", "Ag", "Ag", "Ag", "Ag", "Ag", "Ag", "Ag", "Ag"], "cell": [[8.707596, 0.0, 0.0], [0.0, 8.707596, 0.0], [0.0, -0.87076, 22.539511]], "positions": [[0.673187, 5.213225, 17.033165], [2.173317, 0.732801, 18.300736], [0.795407, 3.128279, 18.863711], [2.173317, 5.664533, 19.42463], [0.754498, -0.709505, 20.305263], [2.173317, 1.719297, 20.983038], [0.710035, 4.16291, 21.527732], [2.173317, 6.553186, 22.261903], [0.723689, 1.144527, 0.48521], [2.173317, 3.578893, 1.094578], [0.722215, 6.018173, 1.705101], [2.173317, 8.443022, 2.514576], [0.721235, 2.107313, 3.209763], [2.173317, 4.595173, 3.752357], [0.719137, 6.915554, 4.392277], [2.173317, 2.640301, 5.608018], [2.173317, 7.542678, 16.363241], [0.718492, 1.457312, 15.913388], [2.173317, 3.742964, 15.096745], [0.742701, 6.098447, 14.263162], [2.173317, -0.103318, 13.734473], [0.723858, 2.29256, 13.056109], [2.173317, 4.658048, 12.267771], [0.736839, 7.094986, 11.584295], [2.173317, 0.814939, 10.983543], [0.723016, 3.217593, 10.259075], [2.173317, 5.620071, 9.535731], [0.725285, 8.042669, 8.877434], [2.173317, 1.751088, 8.258718], [0.724082, 4.191498, 7.485441], [2.173317, 6.561896, 6.804341], [0.721325, 0.296785, 6.153743], [3.673447, 5.213225, 17.033165], [4.996175, 0.517758, 18.276849], [3.551227, 3.128279, 18.863711], [5.049826, 5.68624, 19.479793], [3.592136, -0.709505, 20.305263], [5.07319, 1.70984, 20.902756], [3.6366, 4.16291, 21.527732], [5.082008, 6.572987, 22.257456], [3.622945, 1.144527, 0.48521], [5.07757, 3.572123, 1.061463], [3.624419, 6.018173, 1.705101], [5.07852, 8.445329, 2.496745], [3.625399, 2.107313, 3.209763], [5.075947, 4.592888, 3.724163], [3.627498, 6.915554, 4.392277], [5.077216, 2.652299, 5.594312], [4.949509, 7.659874, 16.126547], [3.628143, 1.457312, 15.913388], [5.117208, 3.751377, 15.084473], [3.603934, 6.098447, 14.263162], [5.060196, -0.116079, 13.546961], [3.622777, 2.29256, 13.056109], [5.072797, 4.677965, 12.257179], [3.609795, 7.094986, 11.584295], [5.073249, 0.827287, 10.912971], [3.623618, 3.217593, 10.259075], [5.069117, 5.628501, 9.524882], [3.621349, 8.042669, 8.877434], [5.07462, 1.75929, 8.232074], [3.622552, 4.191498, 7.485441], [5.074373, 6.562034, 6.797177], [3.625309, 0.296785, 6.153743], [6.527115, 5.700809, 17.026432], [8.058055, 0.517758, 18.276849], [6.527115, 3.095515, 18.221469], [8.004404, 5.68624, 19.479793], [6.527115, -0.712184, 20.255345], [7.981041, 1.70984, 20.902756], [6.527115, 4.15088, 21.499275], [7.972222, 6.572987, 22.257456], [6.527115, 1.156992, 0.448223], [7.97666, 3.572123, 1.061463], [6.527115, 6.01762, 1.701356], [7.975711, 8.445329, 2.496745], [6.527115, 2.107259, 3.193696], [7.978283, 4.592888, 3.724163], [6.527115, 6.91554, 4.388797], [7.977014, 2.652299, 5.594312], [8.104721, 7.659874, 16.126547], [6.527115, 1.252557, 15.673349], [7.937022, 3.751377, 15.084473], [6.527115, 6.155874, 14.231346], [7.994034, -0.116079, 13.546961], [6.527115, 2.305033, 12.98644], [7.981433, 4.677965, 12.257179], [6.527115, 7.094212, 11.540439], [7.980982, 0.827287, 10.912971], [6.527115, 3.233288, 10.235264], [7.985113, 5.628501, 9.524882], [6.527115, 8.045426, 8.850919], [7.97961, 1.75929, 8.232074], [6.527115, 4.198936, 7.480636], [7.979858, 6.562034, 6.797177], [6.527115, 0.300777, 6.138058]]}}, {"cell": "Σ9(221) tilt boundary with one Sr", "site": "interstitial, with like sites only 2.72 Å apart, 12 neighbours at 3.06–3.50 Å and the next at 3.80", "energy_from_the_grain_eV": -0.435, "k_mesh": [4, 4, 2], "energy_eV": -733528.9260893085, "stress_GPa": [[-0.3445, -0.0248, -0.3793], [-0.0248, -2.6918, -0.3334], [-0.3793, -0.3334, -3.1734]], "total_site_moment_bohr_magnetons": 0.0, "start_made_by": "relaxation in the learned potential PET-OMat", "start_angstrom": {"symbols": ["Ag", "Ag", "Ag", "Ag", "Ag", "Ag", "Ag", "Ag", "Ag", "Ag", "Ag", "Ag", "Ag", "Ag", "Ag", "Ag", "Ag", "Ag", "Ag", "Ag", "Ag", "Ag", "Ag", "Ag", "Ag", "Ag", "Ag", "Ag", "Ag", "Ag", "Ag", "Ag", "Ag", "Ag", "Ag", "Ag", "Ag", "Ag", "Ag", "Ag", "Ag", "Ag", "Ag", "Ag", "Ag", "Ag", "Ag", "Ag", "Ag", "Ag", "Ag", "Ag", "Ag", "Ag", "Ag", "Ag", "Ag", "Ag", "Ag", "Ag", "Ag", "Ag", "Ag", "Ag", "Ag", "Ag", "Ag", "Ag", "Ag", "Ag", "Ag", "Ag", "Ag", "Ag", "Ag", "Ag", "Ag", "Ag", "Ag", "Ag", "Ag", "Ag", "Ag", "Ag", "Ag", "Ag", "Ag", "Ag", "Ag", "Ag", "Ag", "Ag", "Ag", "Ag", "Ag", "Ag", "Sr"], "cell": [[8.707596, 0.0, 0.0], [0.0, 8.707596, 0.0], [0.0, -0.87076, 22.539511]], "positions": [[0.531465, 5.221488, 17.053845], [2.420236, 0.857921, 18.239381], [2.36356, 3.665595, 18.963063], [2.108949, 6.360865, 19.215212], [0.9356, -0.321947, 20.622124], [2.361503, 1.94997, 21.051373], [0.896221, 4.387138, 21.39539], [2.348326, 6.69133, 22.288513], [0.858392, 1.291351, 0.690962], [2.254518, 3.738765, 1.128622], [0.831474, 6.125201, 1.728684], [2.266785, 8.521018, 2.56673], [0.763069, 2.197349, 3.303673], [2.242469, 4.660978, 3.792911], [0.792688, 6.992985, 4.397071], [2.165783, 2.651139, 5.628113], [1.950894, 7.508477, 16.314356], [0.490206, 1.088358, 15.662729], [1.984239, 3.55955, 15.148885], [0.547318, 5.963208, 14.262175], [1.983005, -0.326981, 13.536462], [0.597974, 2.159848, 12.985924], [2.036543, 4.552693, 12.26841], [0.596829, 6.953794, 11.53625], [2.055466, 0.6905, 10.887289], [0.634161, 3.136111, 10.252713], [2.095011, 5.54408, 9.517138], [0.658252, 7.947431, 8.8405], [2.104322, 1.693408, 8.240958], [0.685664, 4.140592, 7.506206], [2.163975, 6.503667, 6.778157], [0.680087, 0.292267, 6.188608], [3.439193, 5.233971, 16.950304], [5.495767, 0.508473, 18.272212], [4.405745, 2.721938, 17.31183], [5.110553, 6.570036, 18.877362], [3.770232, -0.385421, 20.401689], [5.298366, 1.843711, 21.002956], [3.762589, 4.332418, 21.562774], [5.235347, 6.690897, 22.198825], [3.735095, 1.275852, 0.542367], [5.163169, 3.68996, 1.130011], [3.743935, 6.126477, 1.722899], [5.136738, 8.536893, 2.530897], [3.655915, 2.214941, 3.21139], [5.152549, 4.659179, 3.791586], [3.686377, 6.965389, 4.395668], [5.042972, 2.641524, 5.602957], [4.808837, 7.516446, 16.189482], [3.347981, 1.104499, 15.47917], [4.887097, 3.62906, 14.808031], [3.415025, 6.014537, 14.229356], [4.926505, -0.272631, 13.521767], [3.460823, 2.14698, 12.881163], [4.916755, 4.567847, 12.148524], [3.502346, 6.979091, 11.519734], [4.974057, 0.707222, 10.866325], [3.514119, 3.13116, 10.204806], [4.997315, 5.557903, 9.480687], [3.557864, 7.964418, 8.835244], [5.008664, 1.705528, 8.228039], [3.587569, 4.149465, 7.495506], [5.063939, 6.51341, 6.77703], [3.575314, 0.286821, 6.174406], [6.344619, 5.023207, 16.900522], [8.654808, -0.570327, 18.209346], [5.44288, 3.999615, 19.374167], [7.859111, 5.710417, 19.504272], [6.830483, -0.46259, 20.412505], [8.163912, 1.929222, 21.290443], [6.737836, 4.288776, 21.739586], [8.143322, 6.698632, 22.329114], [6.631691, 1.246297, 0.579694], [8.072411, 3.727445, 1.32076], [6.621148, 6.158024, 1.788054], [8.050989, 8.538578, 2.580669], [6.556896, 2.194406, 3.251639], [8.047049, 4.696322, 3.919875], [6.562826, 7.00972, 4.413721], [7.950532, 2.621947, 5.636094], [7.567615, 7.410055, 15.99574], [6.302027, 1.238473, 15.629617], [7.836268, 3.581083, 15.002476], [6.29885, 5.955657, 14.122188], [7.806535, -0.252765, 13.488165], [6.396424, 2.165389, 12.898576], [7.847897, 4.555346, 12.216074], [6.407542, 6.987827, 11.489653], [7.886648, 0.714276, 10.875133], [6.432897, 3.141279, 10.205427], [7.900989, 5.544452, 9.495818], [6.470601, 7.965017, 8.82757], [7.922835, 1.70369, 8.250795], [6.486687, 4.146927, 7.481115], [7.972655, 6.499797, 6.763452], [6.478067, 0.302488, 6.198789], [8.084705, 2.540227, 18.267371]]}, "relaxed_by_dft_angstrom": {"symbols": ["Ag", "Ag", "Ag", "Ag", "Ag", "Ag", "Ag", "Ag", "Ag", "Ag", "Ag", "Ag", "Ag", "Ag", "Ag", "Ag", "Ag", "Ag", "Ag", "Ag", "Ag", "Ag", "Ag", "Ag", "Ag", "Ag", "Ag", "Ag", "Ag", "Ag", "Ag", "Ag", "Ag", "Ag", "Ag", "Ag", "Ag", "Ag", "Ag", "Ag", "Ag", "Ag", "Ag", "Ag", "Ag", "Ag", "Ag", "Ag", "Ag", "Ag", "Ag", "Ag", "Ag", "Ag", "Ag", "Ag", "Ag", "Ag", "Ag", "Ag", "Ag", "Ag", "Ag", "Ag", "Ag", "Ag", "Ag", "Ag", "Ag", "Ag", "Ag", "Ag", "Ag", "Ag", "Ag", "Ag", "Ag", "Ag", "Ag", "Ag", "Ag", "Ag", "Ag", "Ag", "Ag", "Ag", "Ag", "Ag", "Ag", "Ag", "Ag", "Ag", "Ag", "Ag", "Ag", "Ag", "Sr"], "cell": [[8.707596, 0.0, 0.0], [0.0, 8.707596, 0.0], [0.0, -0.87076, 22.539511]], "positions": [[0.538214, 5.200794, 17.044842], [2.423906, 0.856171, 18.244448], [2.360962, 3.66257, 18.956246], [2.112208, 6.361903, 19.201583], [0.934043, -0.329878, 20.624651], [2.35909, 1.951329, 21.044944], [0.896089, 4.392822, 21.369285], [2.3501, 6.686396, 22.295262], [0.859585, 1.287926, 0.696539], [2.256882, 3.740775, 1.13105], [0.836931, 6.125875, 1.729246], [2.267536, 8.528371, 2.583444], [0.763436, 2.194684, 3.307123], [2.242364, 4.657274, 3.808098], [0.791542, 6.983159, 4.393818], [2.165311, 2.640521, 5.627138], [1.949259, 7.508245, 16.319464], [0.493798, 1.103538, 15.679567], [1.986295, 3.563622, 15.132063], [0.552072, 5.970246, 14.252596], [1.981611, -0.319808, 13.538979], [0.595606, 2.163406, 12.978998], [2.037736, 4.554733, 12.260206], [0.594234, 6.960241, 11.534099], [2.05395, 0.692598, 10.88547], [0.630737, 3.135433, 10.238942], [2.0921, 5.542394, 9.512533], [0.65572, 7.946623, 8.83309], [2.100429, 1.687418, 8.233977], [0.683058, 4.141985, 7.487855], [2.163055, 6.497199, 6.771936], [0.677336, 0.285928, 6.171943], [3.442143, 5.232786, 16.94944], [5.490299, 0.507687, 18.281157], [4.405878, 2.719336, 17.319002], [5.096948, 6.56853, 18.883307], [3.769328, -0.386467, 20.407657], [5.303683, 1.845959, 20.999628], [3.762559, 4.332515, 21.568856], [5.234888, 6.689121, 22.210761], [3.734981, 1.280469, 0.545547], [5.167907, 3.694898, 1.13127], [3.7468, 6.126922, 1.730716], [5.137392, 8.544472, 2.547029], [3.655025, 2.212731, 3.214805], [5.152273, 4.656204, 3.806022], [3.685582, 6.956476, 4.395294], [5.04191, 2.633961, 5.601586], [4.817873, 7.518077, 16.197596], [3.347627, 1.103945, 15.486983], [4.892293, 3.632805, 14.816687], [3.418951, 6.019645, 14.229566], [4.928235, -0.269171, 13.526867], [3.462804, 2.150628, 12.882724], [4.918993, 4.567742, 12.152755], [3.50274, 6.981264, 11.518868], [4.973059, 0.709009, 10.865763], [3.514564, 3.131978, 10.195164], [4.995259, 5.553132, 9.479341], [3.55566, 7.962894, 8.828401], [5.005094, 1.697613, 8.219905], [3.585551, 4.152029, 7.477482], [5.061738, 6.509098, 6.773403], [3.572442, 0.282636, 6.156708], [6.353171, 5.022874, 16.912209], [8.650334, -0.546268, 18.211692], [5.42515, 4.004922, 19.377619], [7.85985, 5.73469, 19.48788], [6.82839, -0.465954, 20.415563], [8.169346, 1.924643, 21.300567], [6.749763, 4.290537, 21.720776], [8.142518, 6.697472, 22.339127], [6.631082, 1.247172, 0.584661], [8.077491, 3.732862, 1.324609], [6.622323, 6.156621, 1.785167], [8.048982, 8.546741, 2.600876], [6.555108, 2.19607, 3.252953], [8.047721, 4.691063, 3.931201], [6.562089, 6.997075, 4.410602], [7.949054, 2.613629, 5.631339], [7.582111, 7.402814, 16.005091], [6.309987, 1.2386, 15.643152], [7.838775, 3.579997, 15.01046], [6.30408, 5.961003, 14.127271], [7.80924, -0.244029, 13.497212], [6.396049, 2.168029, 12.901269], [7.848099, 4.55563, 12.215894], [6.405365, 6.988693, 11.492516], [7.882448, 0.713753, 10.873492], [6.431202, 3.141643, 10.195732], [7.898694, 5.543724, 9.491827], [6.468112, 7.962715, 8.819853], [7.9175, 1.696439, 8.240793], [6.484906, 4.149469, 7.463024], [7.971208, 6.495088, 6.757117], [6.476168, 0.296609, 6.178169], [8.0715, 2.547306, 18.306407]]}}, {"cell": "Σ9(221) tilt boundary with one Sr", "site": "in place of one Ag, 0.4 Å from site 5, with like sites only 2.90 Å apart, 13 neighbours at 2.97–3.55 Å and the next at 4.20", "energy_from_the_grain_eV": -0.396, "k_mesh": [4, 4, 2], "energy_eV": -725925.3287160083, "stress_GPa": [[-0.0321, -0.0, -0.0], [-0.0, -0.9813, -0.3214], [-0.0, -0.3214, -1.1979]], "total_site_moment_bohr_magnetons": 0.0, "start_made_by": "relaxation in the learned potential PET-OMat", "start_angstrom": {"symbols": ["Ag", "Ag", "Ag", "Sr", "Ag", "Ag", "Ag", "Ag", "Ag", "Ag", "Ag", "Ag", "Ag", "Ag", "Ag", "Ag", "Ag", "Ag", "Ag", "Ag", "Ag", "Ag", "Ag", "Ag", "Ag", "Ag", "Ag", "Ag", "Ag", "Ag", "Ag", "Ag", "Ag", "Ag", "Ag", "Ag", "Ag", "Ag", "Ag", "Ag", "Ag", "Ag", "Ag", "Ag", "Ag", "Ag", "Ag", "Ag", "Ag", "Ag", "Ag", "Ag", "Ag", "Ag", "Ag", "Ag", "Ag", "Ag", "Ag", "Ag", "Ag", "Ag", "Ag", "Ag", "Ag", "Ag", "Ag", "Ag", "Ag", "Ag", "Ag", "Ag", "Ag", "Ag", "Ag", "Ag", "Ag", "Ag", "Ag", "Ag", "Ag", "Ag", "Ag", "Ag", "Ag", "Ag", "Ag", "Ag", "Ag", "Ag", "Ag", "Ag", "Ag", "Ag", "Ag", "Ag"], "cell": [[8.707596, 0.0, 0.0], [0.0, 8.707596, 0.0], [0.0, -0.87076, 22.539511]], "positions": [[0.650478, 4.967143, 16.816439], [2.173317, 0.764749, 18.23349], [0.705279, 3.164246, 18.862684], [2.173317, 6.058196, 19.192514], [0.644721, -0.383999, 20.368228], [2.173317, 1.915283, 20.961451], [0.716261, 4.309719, 21.554461], [2.173317, 6.767794, 22.301029], [0.720586, 1.313891, 0.513817], [2.173317, 3.724113, 1.102713], [0.718271, 6.148869, 1.708686], [2.173317, 8.574807, 2.541751], [0.717483, 2.234299, 3.20317], [2.173317, 4.688983, 3.772633], [0.714252, 7.012303, 4.378267], [2.173317, 2.660752, 5.598104], [2.173317, 7.442209, 16.268088], [0.721137, 1.203975, 15.789777], [2.173317, 3.535811, 14.961741], [0.713434, 6.014335, 14.251587], [2.173317, -0.236027, 13.630389], [0.7203, 2.133943, 12.964617], [2.173317, 4.574579, 12.254232], [0.719208, 7.008882, 11.59085], [2.173317, 0.71238, 10.912101], [0.72086, 3.146589, 10.256556], [2.173317, 5.569938, 9.537005], [0.722233, 7.970764, 8.864814], [2.173317, 1.722253, 8.249407], [0.720497, 4.159503, 7.511595], [2.173317, 6.523653, 6.771044], [0.722465, 0.308043, 6.200712], [3.696156, 4.967143, 16.816439], [5.079519, 0.803815, 18.225481], [3.641355, 3.164246, 18.862684], [5.148305, 5.706329, 19.34245], [3.701913, -0.383999, 20.368228], [5.118251, 1.909897, 20.974943], [3.630374, 4.309719, 21.554461], [5.062614, 6.699305, 22.191476], [3.626049, 1.313891, 0.513817], [5.088841, 3.708379, 1.106353], [3.628364, 6.148869, 1.708686], [5.077509, 8.551664, 2.472281], [3.629151, 2.234299, 3.20317], [5.080555, 4.68322, 3.770418], [3.632382, 7.012303, 4.378267], [5.078937, 2.65665, 5.598111], [5.055449, 7.427511, 16.432713], [3.625498, 1.203975, 15.789777], [5.108831, 3.513237, 14.939829], [3.633201, 6.014335, 14.251587], [5.07397, -0.256909, 13.69571], [3.626334, 2.133943, 12.964617], [5.08071, 4.574477, 12.257701], [3.627427, 7.008882, 11.59085], [5.072194, 0.700599, 10.924493], [3.625774, 3.146589, 10.256556], [5.077463, 5.570639, 9.541551], [3.624401, 7.970764, 8.864814], [5.076044, 1.718796, 8.253877], [3.626137, 4.159503, 7.511595], [5.077643, 6.523965, 6.774835], [3.624169, 0.308043, 6.200712], [6.527115, 5.052208, 16.907818], [7.974711, 0.803815, 18.225481], [6.527115, 3.165837, 18.845876], [7.905925, 5.706329, 19.34245], [6.527115, -0.605636, 20.192829], [7.935979, 1.909897, 20.974943], [6.527115, 4.332913, 21.537214], [7.991616, 6.699305, 22.191476], [6.527115, 1.25752, 0.440005], [7.965389, 3.708379, 1.106353], [6.527115, 6.151056, 1.693135], [7.976721, 8.551664, 2.472281], [6.527115, 2.21075, 3.189289], [7.973676, 4.68322, 3.770418], [6.527115, 7.020431, 4.370285], [7.975294, 2.65665, 5.598111], [7.998782, 7.427511, 16.432713], [6.527115, 1.170848, 15.795011], [7.945399, 3.513237, 14.939829], [6.527115, 6.021526, 14.296305], [7.98026, -0.256909, 13.69571], [6.527115, 2.105885, 12.944293], [7.973521, 4.574477, 12.257701], [6.527115, 7.009915, 11.609866], [7.982036, 0.700599, 10.924493], [6.527115, 3.143559, 10.257254], [7.976768, 5.570639, 9.541551], [6.527115, 7.970857, 8.872588], [7.978186, 1.718796, 8.253877], [6.527115, 4.157854, 7.514844], [7.976587, 6.523965, 6.774835], [6.527115, 0.305026, 6.205521]]}, "relaxed_by_dft_angstrom": {"symbols": ["Ag", "Ag", "Ag", "Sr", "Ag", "Ag", "Ag", "Ag", "Ag", "Ag", "Ag", "Ag", "Ag", "Ag", "Ag", "Ag", "Ag", "Ag", "Ag", "Ag", "Ag", "Ag", "Ag", "Ag", "Ag", "Ag", "Ag", "Ag", "Ag", "Ag", "Ag", "Ag", "Ag", "Ag", "Ag", "Ag", "Ag", "Ag", "Ag", "Ag", "Ag", "Ag", "Ag", "Ag", "Ag", "Ag", "Ag", "Ag", "Ag", "Ag", "Ag", "Ag", "Ag", "Ag", "Ag", "Ag", "Ag", "Ag", "Ag", "Ag", "Ag", "Ag", "Ag", "Ag", "Ag", "Ag", "Ag", "Ag", "Ag", "Ag", "Ag", "Ag", "Ag", "Ag", "Ag", "Ag", "Ag", "Ag", "Ag", "Ag", "Ag", "Ag", "Ag", "Ag", "Ag", "Ag", "Ag", "Ag", "Ag", "Ag", "Ag", "Ag", "Ag", "Ag", "Ag", "Ag"], "cell": [[8.707596, 0.0, 0.0], [0.0, 8.707596, 0.0], [0.0, -0.87076, 22.539511]], "positions": [[0.654531, 4.969256, 16.820091], [2.173317, 0.770627, 18.230887], [0.706981, 3.166506, 18.856704], [2.173317, 6.057372, 19.187211], [0.643233, -0.389962, 20.356739], [2.173317, 1.914013, 20.961269], [0.717477, 4.312202, 21.55249], [2.173317, 6.765665, 22.303579], [0.723453, 1.312825, 0.509755], [2.173317, 3.726191, 1.112152], [0.718673, 6.145667, 1.712039], [2.173317, 8.580728, 2.547606], [0.715807, 2.226851, 3.206626], [2.173317, 4.685749, 3.788822], [0.715251, 7.010724, 4.372503], [2.173317, 2.651966, 5.595824], [2.173317, 7.446855, 16.270805], [0.720945, 1.206278, 15.793672], [2.173317, 3.532027, 14.974145], [0.714385, 6.01781, 14.255373], [2.173317, -0.230314, 13.631145], [0.718694, 2.140067, 12.963093], [2.173317, 4.573049, 12.260617], [0.719955, 7.010249, 11.589669], [2.173317, 0.715765, 10.908472], [0.719744, 3.148318, 10.248086], [2.173317, 5.567587, 9.536698], [0.722985, 7.967629, 8.857193], [2.173317, 1.717404, 8.24209], [0.721443, 4.161895, 7.497082], [2.173317, 6.516249, 6.759449], [0.720986, 0.30316, 6.187828], [3.692103, 4.969256, 16.820091], [5.079895, 0.812266, 18.226665], [3.639653, 3.166506, 18.856704], [5.148089, 5.722488, 19.345345], [3.703401, -0.389962, 20.356739], [5.114522, 1.910814, 20.974536], [3.629157, 4.312202, 21.55249], [5.061441, 6.70137, 22.197876], [3.623181, 1.312825, 0.509755], [5.086952, 3.704289, 1.114059], [3.627961, 6.145667, 1.712039], [5.077629, 8.556826, 2.479104], [3.630827, 2.226851, 3.206626], [5.080384, 4.681924, 3.784293], [3.631383, 7.010724, 4.372503], [5.078081, 2.652824, 5.597157], [5.053501, 7.427578, 16.448761], [3.625689, 1.206278, 15.793672], [5.109291, 3.510058, 14.955613], [3.632249, 6.01781, 14.255373], [5.073291, -0.255458, 13.70117], [3.627941, 2.140067, 12.963093], [5.081146, 4.574943, 12.264363], [3.626679, 7.010249, 11.589669], [5.072094, 0.699695, 10.922208], [3.62689, 3.148318, 10.248086], [5.076829, 5.567647, 9.541037], [3.623649, 7.967629, 8.857193], [5.077005, 1.713478, 8.248217], [3.625191, 4.161895, 7.497082], [5.077609, 6.518239, 6.767099], [3.625648, 0.30316, 6.187828], [6.527115, 5.055146, 16.914337], [7.974335, 0.812266, 18.226665], [6.527115, 3.171564, 18.846994], [7.906142, 5.722488, 19.345345], [6.527115, -0.601786, 20.184857], [7.939709, 1.910814, 20.974536], [6.527115, 4.331386, 21.53659], [7.992789, 6.70137, 22.197876], [6.527115, 1.25717, 0.438397], [7.967278, 3.704289, 1.114059], [6.527115, 6.147121, 1.694136], [7.976601, 8.556826, 2.479104], [6.527115, 2.203141, 3.194728], [7.973847, 4.681924, 3.784293], [6.527115, 7.01637, 4.365939], [7.976149, 2.652824, 5.597157], [8.000729, 7.427578, 16.448761], [6.527115, 1.167815, 15.79655], [7.944939, 3.510058, 14.955613], [6.527115, 6.026339, 14.303803], [7.980939, -0.255458, 13.70117], [6.527115, 2.109713, 12.944513], [7.973085, 4.574943, 12.264363], [6.527115, 7.010637, 11.610054], [7.982136, 0.699695, 10.922208], [6.527115, 3.144846, 10.249753], [7.977401, 5.567647, 9.541037], [6.527115, 7.967029, 8.863615], [7.977225, 1.713478, 8.248217], [6.527115, 4.161657, 7.50011], [7.976621, 6.518239, 6.767099], [6.527115, 0.30218, 6.188751]]}}, {"cell": "clean Σ5(100) twist boundary", "dft_version": "0.2.0", "k_mesh": [4, 4, 2], "energy_eV": -760389.0121489483, "stress_GPa": [[1.06, -0.0286, 0.0035], [-0.0286, 1.1029, 0.0017], [0.0035, 0.0017, 0.3469]], "total_site_moment_bohr_magnetons": 0.0, "start_made_by": "relaxation in the learned potential PET-OMat", "start_angstrom": {"symbols": ["Ag", "Ag", "Ag", "Ag", "Ag", "Ag", "Ag", "Ag", "Ag", "Ag", "Ag", "Ag", "Ag", "Ag", "Ag", "Ag", "Ag", "Ag", "Ag", "Ag", "Ag", "Ag", "Ag", "Ag", "Ag", "Ag", "Ag", "Ag", "Ag", "Ag", "Ag", "Ag", "Ag", "Ag", "Ag", "Ag", "Ag", "Ag", "Ag", "Ag", "Ag", "Ag", "Ag", "Ag", "Ag", "Ag", "Ag", "Ag", "Ag", "Ag", "Ag", "Ag", "Ag", "Ag", "Ag", "Ag", "Ag", "Ag", "Ag", "Ag", "Ag", "Ag", "Ag", "Ag", "Ag", "Ag", "Ag", "Ag", "Ag", "Ag", "Ag", "Ag", "Ag", "Ag", "Ag", "Ag", "Ag", "Ag", "Ag", "Ag", "Ag", "Ag", "Ag", "Ag", "Ag", "Ag", "Ag", "Ag", "Ag", "Ag", "Ag", "Ag", "Ag", "Ag", "Ag", "Ag", "Ag", "Ag", "Ag", "Ag"], "cell": [[8.707596, -2.902532, 0.0], [2.902532, 8.707596, 0.0], [2.322026, 1.161013, 21.199068]], "positions": [[11.021211, 4.079211, 16.88076], [5.206446, 4.1582, 17.155065], [5.296016, 6.994522, 17.153913], [2.237293, 1.16633, 17.154943], [11.03289, 1.100667, 17.155405], [12.455213, 5.500447, 19.139728], [6.668747, 5.534104, 19.210138], [9.589259, 2.657854, 19.149111], [3.795747, 2.606174, 19.139265], [3.732892, 5.552141, 19.139755], [-0.008127, 0.016319, 0.010571], [8.709951, 0.014754, 0.010355], [8.705249, 2.922838, 0.026208], [5.210651, 4.075877, 21.194002], [2.883923, 5.822948, 0.010787], [1.460686, 1.498269, 2.080482], [10.183007, 1.446574, 2.080454], [10.120153, 4.392542, 2.080945], [4.32664, 4.340861, 2.071099], [7.247153, 1.464612, 2.010072], [2.894688, 2.919504, 4.33945], [2.883009, 5.898048, 4.064805], [11.678606, 5.832385, 4.065267], [8.619883, 0.004194, 4.066297], [8.709453, 2.840515, 4.065145], [4.288993, 7.327638, 14.664679], [9.570921, -0.274099, 14.938984], [9.044216, 3.734495, 14.664339], [11.366513, 2.102775, 14.664801], [4.868726, 3.152712, 14.665831], [9.279566, 1.719918, 12.680479], [2.859581, 2.92118, 12.670633], [11.018485, 4.080808, 12.609606], [4.670999, 5.236505, 12.680016], [12.765568, 6.440314, 12.679989], [11.311748, 2.048092, 10.610105], [4.931215, 3.218429, 10.609889], [4.352328, 7.274881, 10.625742], [9.563571, -0.276166, 10.594468], [8.984685, 3.780286, 10.610321], [4.636334, 5.278797, 8.539731], [1.150331, 0.558401, 8.540221], [9.2449, 1.762211, 8.540194], [2.897414, 2.917907, 8.610604], [11.056318, 4.077535, 8.549577], [9.626907, -0.328923, 6.555531], [9.047174, 3.846004, 6.554378], [2.549387, 4.89594, 6.555409], [4.871683, 3.26422, 6.555871], [4.344979, 7.272814, 6.281226], [5.216147, 1.176679, 16.88076], [11.01151, 7.060732, 17.155065], [8.198548, 1.189458, 17.153913], [8.042357, 4.068862, 17.154943], [8.130358, 6.905731, 17.155405], [6.650149, 2.597915, 19.139728], [9.571279, -0.27096, 19.210138], [6.686728, 8.462918, 19.149111], [9.600811, 5.508705, 19.139265], [6.635424, -0.252923, 19.139755], [5.796937, 2.918851, 0.010571], [5.807419, 5.819818, 0.010355], [2.900185, 0.020306, 0.026208], [11.015715, 6.978409, 21.194002], [5.786455, 0.017884, 0.010787], [7.26575, 4.400801, 2.080482], [7.280476, 7.251638, 2.080454], [4.315089, 1.49001, 2.080945], [7.229172, -1.464203, 2.071099], [4.344621, 7.269675, 2.010072], [8.699752, 5.822036, 4.33945], [5.785541, 0.092984, 4.064805], [5.873543, 2.929853, 4.065267], [5.717351, 5.809258, 4.066297], [2.904389, -0.062016, 4.065145], [7.191525, 1.522574, 14.664679], [6.668389, 5.530965, 14.938984], [3.239152, 0.831964, 14.664339], [8.463981, 7.907839, 14.664801], [10.673789, 6.055243, 14.665831], [6.377034, 7.524982, 12.680479], [8.664645, 5.823712, 12.670633], [5.213421, 1.178276, 12.609606], [7.573531, -0.568559, 12.680016], [6.960504, 3.537782, 12.679989], [5.506684, -0.85444, 10.610105], [10.736278, 6.120961, 10.609889], [7.25486, 1.469817, 10.625742], [6.661039, 5.528898, 10.594468], [3.179621, 0.877754, 10.610321], [7.538866, -0.526266, 8.539731], [6.955395, 3.460933, 8.540221], [6.342368, 7.567275, 8.540194], [8.702478, 5.820439, 8.610604], [5.251254, 1.175003, 8.549577], [6.724375, 5.476141, 6.555531], [3.24211, 0.943472, 6.554378], [5.451919, -0.909124, 6.555409], [10.676747, 6.166752, 6.555871], [7.247511, 1.46775, 6.281226]]}, "relaxed_by_dft_angstrom": {"symbols": ["Ag", "Ag", "Ag", "Ag", "Ag", "Ag", "Ag", "Ag", "Ag", "Ag", "Ag", "Ag", "Ag", "Ag", "Ag", "Ag", "Ag", "Ag", "Ag", "Ag", "Ag", "Ag", "Ag", "Ag", "Ag", "Ag", "Ag", "Ag", "Ag", "Ag", "Ag", "Ag", "Ag", "Ag", "Ag", "Ag", "Ag", "Ag", "Ag", "Ag", "Ag", "Ag", "Ag", "Ag", "Ag", "Ag", "Ag", "Ag", "Ag", "Ag", "Ag", "Ag", "Ag", "Ag", "Ag", "Ag", "Ag", "Ag", "Ag", "Ag", "Ag", "Ag", "Ag", "Ag", "Ag", "Ag", "Ag", "Ag", "Ag", "Ag", "Ag", "Ag", "Ag", "Ag", "Ag", "Ag", "Ag", "Ag", "Ag", "Ag", "Ag", "Ag", "Ag", "Ag", "Ag", "Ag", "Ag", "Ag", "Ag", "Ag", "Ag", "Ag", "Ag", "Ag", "Ag", "Ag", "Ag", "Ag", "Ag", "Ag"], "cell": [[8.707596, -2.902532, 0.0], [2.902532, 8.707596, 0.0], [2.322026, 1.161013, 21.199068]], "positions": [[11.021211, 4.079211, 16.88076], [5.206446, 4.1582, 17.155065], [5.296016, 6.994522, 17.153913], [2.237293, 1.16633, 17.154943], [11.03289, 1.100667, 17.155405], [12.455213, 5.500447, 19.139728], [6.668747, 5.534104, 19.210138], [9.58926, 2.657854, 19.149111], [3.795747, 2.606173, 19.139265], [3.732892, 5.552141, 19.139755], [-0.008127, 0.016319, 0.010571], [8.709951, 0.014754, 0.010355], [8.705249, 2.922838, 0.026208], [5.210651, 4.075877, 21.194002], [2.883923, 5.822948, 0.010787], [1.460686, 1.498269, 2.080482], [10.183007, 1.446574, 2.080455], [10.120153, 4.392542, 2.080945], [4.32664, 4.340861, 2.071099], [7.247153, 1.464611, 2.010072], [2.894688, 2.919504, 4.33945], [2.883009, 5.898048, 4.064805], [11.678607, 5.832385, 4.065267], [8.619883, 0.004194, 4.066297], [8.709453, 2.840515, 4.065145], [4.288993, 7.327638, 14.664679], [9.570921, -0.274099, 14.938984], [9.044217, 3.734495, 14.664339], [11.366513, 2.102775, 14.664801], [4.868726, 3.152711, 14.665831], [9.279566, 1.719918, 12.680479], [2.859581, 2.92118, 12.670633], [11.018485, 4.080808, 12.609606], [4.670999, 5.236505, 12.680016], [12.765568, 6.440314, 12.679989], [11.311748, 2.048092, 10.610105], [4.931215, 3.218429, 10.609889], [4.352328, 7.274881, 10.625742], [9.563571, -0.276166, 10.594468], [8.984685, 3.780286, 10.610321], [4.636334, 5.278797, 8.539731], [1.150331, 0.558401, 8.540221], [9.2449, 1.762211, 8.540194], [2.897414, 2.917907, 8.610604], [11.056318, 4.077535, 8.549577], [9.626907, -0.328923, 6.555531], [9.047174, 3.846004, 6.554379], [2.549387, 4.89594, 6.555409], [4.871683, 3.26422, 6.555871], [4.344979, 7.272814, 6.281226], [5.216147, 1.176679, 16.88076], [11.01151, 7.060732, 17.155065], [8.198548, 1.189458, 17.153913], [8.042357, 4.068862, 17.154943], [8.130358, 6.905731, 17.155405], [6.650149, 2.597915, 19.139728], [9.571279, -0.27096, 19.210138], [6.686728, 8.462918, 19.149111], [9.600811, 5.508705, 19.139265], [6.635424, -0.252923, 19.139755], [5.796937, 2.918851, 0.010571], [5.807419, 5.819818, 0.010355], [2.900185, 0.020306, 0.026208], [11.015715, 6.978409, 21.194002], [5.786455, 0.017884, 0.010787], [7.26575, 4.400801, 2.080482], [7.280475, 7.251638, 2.080455], [4.315089, 1.49001, 2.080945], [7.229172, -1.464203, 2.071099], [4.344621, 7.269675, 2.010072], [8.699752, 5.822036, 4.33945], [5.785541, 0.092984, 4.064805], [5.873543, 2.929853, 4.065267], [5.717351, 5.809258, 4.066297], [2.904389, -0.062017, 4.065145], [7.191525, 1.522574, 14.664679], [6.668389, 5.530965, 14.938984], [3.239153, 0.831963, 14.664339], [8.463981, 7.907839, 14.664801], [10.67379, 6.055243, 14.665831], [6.377034, 7.524982, 12.680479], [8.664645, 5.823712, 12.670633], [5.213421, 1.178276, 12.609606], [7.573531, -0.568559, 12.680016], [6.960504, 3.537782, 12.679989], [5.506684, -0.85444, 10.610105], [10.736279, 6.120961, 10.609889], [7.25486, 1.469817, 10.625742], [6.661039, 5.528898, 10.594468], [3.179621, 0.877754, 10.610321], [7.538866, -0.526267, 8.539731], [6.955395, 3.460933, 8.540221], [6.342368, 7.567275, 8.540194], [8.702478, 5.820439, 8.610604], [5.251254, 1.175003, 8.549577], [6.724375, 5.476141, 6.555531], [3.24211, 0.943472, 6.554379], [5.451919, -0.909124, 6.555409], [10.676747, 6.166752, 6.555871], [7.247511, 1.46775, 6.281226]]}}, {"cell": "Σ5(100) twist boundary with one Sr", "site": "in place of one Ag, with the grains slid, 12 neighbours at 3.12–3.19 Å and the next at 3.91", "energy_from_the_grain_eV": -0.941, "k_mesh": [4, 4, 2], "energy_eV": -756340.92401912, "stress_GPa": [[0.1592, -0.0135, -0.0174], [-0.0135, 0.1883, 0.0194], [-0.0174, 0.0194, -0.6216]], "total_site_moment_bohr_magnetons": 0.0, "start_made_by": "relaxation in the learned potential PET-OMat", "start_angstrom": {"symbols": ["Ag", "Ag", "Ag", "Ag", "Ag", "Ag", "Ag", "Ag", "Ag", "Ag", "Ag", "Ag", "Ag", "Ag", "Ag", "Ag", "Ag", "Ag", "Ag", "Ag", "Ag", "Ag", "Ag", "Ag", "Sr", "Ag", "Ag", "Ag", "Ag", "Ag", "Ag", "Ag", "Ag", "Ag", "Ag", "Ag", "Ag", "Ag", "Ag", "Ag", "Ag", "Ag", "Ag", "Ag", "Ag", "Ag", "Ag", "Ag", "Ag", "Ag", "Ag", "Ag", "Ag", "Ag", "Ag", "Ag", "Ag", "Ag", "Ag", "Ag", "Ag", "Ag", "Ag", "Ag", "Ag", "Ag", "Ag", "Ag", "Ag", "Ag", "Ag", "Ag", "Ag", "Ag", "Ag", "Ag", "Ag", "Ag", "Ag", "Ag", "Ag", "Ag", "Ag", "Ag", "Ag", "Ag", "Ag", "Ag", "Ag", "Ag", "Ag", "Ag", "Ag", "Ag", "Ag", "Ag", "Ag", "Ag", "Ag", "Ag"], "cell": [[8.707596, -2.902532, 0.0], [2.902532, 8.707596, 0.0], [2.322026, 1.161013, 21.199068]], "positions": [[11.305164, 3.575467, 17.153501], [5.596455, 3.516018, 17.137179], [5.425164, 6.389116, 17.143953], [2.614151, 0.516423, 17.136181], [11.311551, 0.599595, 16.870415], [12.767154, 4.949477, 19.195774], [6.984374, 4.982754, 19.112944], [9.892424, 2.025897, 19.125363], [4.028303, 2.074149, 19.100758], [4.037168, 4.919162, 19.124547], [0.317351, -0.55288, -0.043024], [8.990785, -0.581628, -0.017607], [8.985409, 2.33283, -0.014462], [5.51107, 3.478603, 21.155981], [3.207174, 5.233809, -0.036136], [1.75154, 0.835953, 2.063721], [10.442987, 0.85675, 1.970352], [10.475802, 3.790468, 1.959456], [4.637076, 3.784989, 1.982033], [7.501812, 0.886334, 1.968964], [3.018839, 2.448339, 4.081456], [3.457635, 5.216298, 4.107892], [11.770933, 5.074401, 4.086873], [8.966259, -0.84449, 4.112527], [8.986311, 2.341073, 4.347491], [4.053826, 7.854525, 14.942572], [9.338391, 0.261654, 14.6615], [8.755911, 4.434089, 14.669229], [10.957844, 2.580006, 14.672967], [4.573953, 3.854664, 14.669509], [8.955837, 2.351151, 12.681392], [2.597593, 3.51403, 12.621529], [10.765328, 4.661849, 12.69699], [4.34473, 5.864435, 12.702626], [12.468675, 6.950381, 12.701881], [11.017699, 2.645323, 10.624254], [4.643531, 3.800467, 10.662085], [4.051742, 7.846725, 10.6397], [9.275246, 0.314853, 10.625047], [8.702722, 4.369487, 10.624715], [4.381514, 5.807385, 8.613233], [0.849143, 1.151852, 8.615854], [8.995024, 2.34375, 8.579013], [2.645597, 3.500845, 8.594652], [10.739173, 4.710942, 8.585182], [9.329556, 0.256404, 6.647617], [8.65732, 4.432064, 6.652576], [2.372046, 5.584325, 6.646601], [4.63554, 3.796566, 6.349687], [4.123476, 7.831316, 6.57978], [5.497785, 0.681167, 17.135579], [11.39422, 6.405577, 17.145227], [8.331985, 0.580308, 17.137406], [8.430731, 3.417282, 17.143472], [8.408403, 6.401513, 16.865826], [6.962162, 2.043307, 19.174414], [9.883147, -0.824196, 19.113299], [6.988838, 7.837343, 19.103133], [9.834017, 4.970635, 19.124705], [6.932864, -0.889011, 19.102346], [6.079286, 2.342533, -0.036628], [6.080811, 5.270156, -0.024923], [3.179142, -0.566232, -0.029505], [11.308618, 6.423723, 21.16195], [6.064156, -0.580141, -0.042111], [7.540772, 3.823075, 1.968291], [7.519127, 6.744857, 2.062647], [4.587176, 0.871476, 2.053407], [7.535876, -2.021144, 1.983163], [4.6822, 6.710981, 2.065053], [9.003757, 5.522319, 4.115703], [6.196699, -0.402298, 4.078379], [5.802094, 2.355351, 4.118239], [6.243914, 5.126907, 4.080375], [3.183844, -0.562289, 4.335647], [6.961428, 2.053757, 14.938366], [6.434694, 6.059959, 14.666773], [2.948302, 1.533394, 14.664427], [8.0587, 8.383265, 14.663534], [10.382847, 6.76103, 14.672487], [6.049049, 8.151264, 12.693998], [8.413752, 6.4067, 12.628172], [4.965783, 1.768055, 12.700893], [7.25528, 0.067948, 12.694514], [6.672129, 4.045346, 12.696568], [5.220416, -0.246927, 10.659123], [10.451331, 6.703222, 10.661475], [6.961993, 2.055242, 10.60882], [6.382724, 6.110006, 10.658617], [2.885216, 1.472175, 10.658016], [7.243288, -0.021354, 8.585461], [6.628547, 4.097512, 8.58756], [6.093166, 8.147371, 8.644473], [8.428682, 6.443405, 8.625559], [4.889403, 1.784587, 8.617797], [6.412714, 6.181221, 6.575349], [2.869443, 1.410965, 6.581219], [5.158201, -0.237372, 6.578986], [10.442098, 6.697053, 6.349449], [6.90298, 2.013004, 6.654602]]}, "relaxed_by_dft_angstrom": {"symbols": ["Ag", "Ag", "Ag", "Ag", "Ag", "Ag", "Ag", "Ag", "Ag", "Ag", "Ag", "Ag", "Ag", "Ag", "Ag", "Ag", "Ag", "Ag", "Ag", "Ag", "Ag", "Ag", "Ag", "Ag", "Sr", "Ag", "Ag", "Ag", "Ag", "Ag", "Ag", "Ag", "Ag", "Ag", "Ag", "Ag", "Ag", "Ag", "Ag", "Ag", "Ag", "Ag", "Ag", "Ag", "Ag", "Ag", "Ag", "Ag", "Ag", "Ag", "Ag", "Ag", "Ag", "Ag", "Ag", "Ag", "Ag", "Ag", "Ag", "Ag", "Ag", "Ag", "Ag", "Ag", "Ag", "Ag", "Ag", "Ag", "Ag", "Ag", "Ag", "Ag", "Ag", "Ag", "Ag", "Ag", "Ag", "Ag", "Ag", "Ag", "Ag", "Ag", "Ag", "Ag", "Ag", "Ag", "Ag", "Ag", "Ag", "Ag", "Ag", "Ag", "Ag", "Ag", "Ag", "Ag", "Ag", "Ag", "Ag", "Ag"], "cell": [[8.707596, -2.902532, 0.0], [2.902532, 8.707596, 0.0], [2.322026, 1.161013, 21.199068]], "positions": [[11.305164, 3.575467, 17.153501], [5.596455, 3.516018, 17.137179], [5.425164, 6.389116, 17.143953], [2.614151, 0.516423, 17.136181], [11.311551, 0.599595, 16.870415], [12.767154, 4.949477, 19.195774], [6.984374, 4.982754, 19.112944], [9.892424, 2.025897, 19.125363], [4.028303, 2.074149, 19.100758], [4.037168, 4.919162, 19.124547], [0.317351, -0.55288, -0.043024], [8.990785, -0.581628, -0.017607], [8.985409, 2.33283, -0.014462], [5.51107, 3.478603, 21.155981], [3.207174, 5.233809, -0.036136], [1.75154, 0.835953, 2.063721], [10.442987, 0.85675, 1.970352], [10.475802, 3.790468, 1.959456], [4.637076, 3.784989, 1.982033], [7.501812, 0.886334, 1.968964], [3.018839, 2.448339, 4.081456], [3.457635, 5.216298, 4.107892], [11.770933, 5.074401, 4.086873], [8.966259, -0.84449, 4.112527], [8.986311, 2.341073, 4.347491], [4.053826, 7.854525, 14.942572], [9.338391, 0.261654, 14.6615], [8.755911, 4.434089, 14.669229], [10.957844, 2.580006, 14.672967], [4.573953, 3.854664, 14.669509], [8.955837, 2.351151, 12.681392], [2.597593, 3.51403, 12.621529], [10.765328, 4.661849, 12.69699], [4.34473, 5.864435, 12.702626], [12.468675, 6.950381, 12.701881], [11.017699, 2.645323, 10.624254], [4.643531, 3.800467, 10.662085], [4.051742, 7.846725, 10.6397], [9.275246, 0.314853, 10.625047], [8.702722, 4.369487, 10.624715], [4.381514, 5.807385, 8.613233], [0.849143, 1.151852, 8.615854], [8.995024, 2.34375, 8.579013], [2.645597, 3.500845, 8.594652], [10.739173, 4.710942, 8.585182], [9.329556, 0.256404, 6.647617], [8.65732, 4.432064, 6.652576], [2.372046, 5.584325, 6.646601], [4.63554, 3.796566, 6.349687], [4.123476, 7.831316, 6.57978], [5.497785, 0.681167, 17.135579], [11.39422, 6.405577, 17.145227], [8.331985, 0.580308, 17.137406], [8.430731, 3.417282, 17.143472], [8.408403, 6.401513, 16.865826], [6.962162, 2.043307, 19.174414], [9.883147, -0.824196, 19.113299], [6.988838, 7.837343, 19.103133], [9.834017, 4.970635, 19.124705], [6.932864, -0.889011, 19.102346], [6.079286, 2.342533, -0.036628], [6.080811, 5.270156, -0.024923], [3.179142, -0.566232, -0.029505], [11.308618, 6.423723, 21.16195], [6.064156, -0.580141, -0.042111], [7.540772, 3.823075, 1.968291], [7.519127, 6.744857, 2.062647], [4.587176, 0.871476, 2.053407], [7.535876, -2.021144, 1.983163], [4.6822, 6.710981, 2.065053], [9.003757, 5.522319, 4.115703], [6.196699, -0.402298, 4.078379], [5.802094, 2.355351, 4.118239], [6.243914, 5.126907, 4.080375], [3.183844, -0.562289, 4.335647], [6.961428, 2.053757, 14.938366], [6.434694, 6.059959, 14.666773], [2.948302, 1.533394, 14.664427], [8.0587, 8.383265, 14.663534], [10.382847, 6.76103, 14.672487], [6.049049, 8.151264, 12.693998], [8.413752, 6.4067, 12.628172], [4.965783, 1.768055, 12.700893], [7.25528, 0.067948, 12.694514], [6.672129, 4.045346, 12.696568], [5.220416, -0.246927, 10.659123], [10.451331, 6.703222, 10.661475], [6.961993, 2.055242, 10.60882], [6.382724, 6.110006, 10.658617], [2.885216, 1.472175, 10.658016], [7.243288, -0.021354, 8.585461], [6.628547, 4.097512, 8.58756], [6.093166, 8.147371, 8.644473], [8.428682, 6.443405, 8.625559], [4.889403, 1.784587, 8.617797], [6.412714, 6.181221, 6.575349], [2.869443, 1.410965, 6.581219], [5.158201, -0.237372, 6.578986], [10.442098, 6.697053, 6.349449], [6.90298, 2.013004, 6.654602]]}}, {"cell": "Σ5(100) twist boundary with one Sr", "site": "in place of one Ag, 0.3 Å from site 4, 12 neighbours at 3.12–3.18 Å and the next at 3.92", "energy_from_the_grain_eV": -0.92, "k_mesh": [4, 4, 2], "energy_eV": -756340.903126166, "stress_GPa": [[-0.1407, -0.0316, -0.0374], [-0.0316, -0.0713, 0.0206], [-0.0374, 0.0206, -0.6184]], "total_site_moment_bohr_magnetons": 0.0, "start_made_by": "relaxation in the learned potential PET-OMat", "start_angstrom": {"symbols": ["Ag", "Ag", "Ag", "Ag", "Ag", "Ag", "Ag", "Ag", "Ag", "Ag", "Ag", "Ag", "Ag", "Ag", "Ag", "Ag", "Ag", "Ag", "Ag", "Ag", "Ag", "Ag", "Ag", "Ag", "Ag", "Ag", "Ag", "Ag", "Ag", "Ag", "Ag", "Ag", "Ag", "Ag", "Ag", "Ag", "Ag", "Ag", "Ag", "Ag", "Ag", "Ag", "Ag", "Ag", "Ag", "Ag", "Ag", "Ag", "Ag", "Ag", "Ag", "Ag", "Ag", "Ag", "Ag", "Ag", "Ag", "Ag", "Ag", "Ag", "Ag", "Ag", "Ag", "Ag", "Ag", "Ag", "Ag", "Ag", "Ag", "Ag", "Ag", "Ag", "Ag", "Ag", "Ag", "Ag", "Ag", "Ag", "Ag", "Ag", "Ag", "Ag", "Ag", "Ag", "Ag", "Ag", "Ag", "Ag", "Ag", "Ag", "Ag", "Ag", "Ag", "Sr", "Ag", "Ag", "Ag", "Ag", "Ag", "Ag"], "cell": [[8.707596, -2.902532, 0.0], [2.902532, 8.707596, 0.0], [2.322026, 1.161013, 21.199068]], "positions": [[11.023943, 4.083063, 16.915432], [5.229413, 4.160297, 17.203906], [5.311993, 6.997455, 17.184659], [2.243046, 1.165, 17.204629], [11.055053, 1.090019, 17.194068], [12.462811, 5.497474, 19.168176], [6.684719, 5.535625, 19.232333], [9.606349, 2.657521, 19.162661], [3.810419, 2.604632, 19.165249], [3.746602, 5.556156, 19.158001], [0.006911, 0.011103, 0.01556], [8.722582, 0.019958, 0.013994], [8.714328, 2.917712, 0.034791], [5.22201, 4.077008, 21.202055], [2.900719, 5.82292, 0.014873], [1.461699, 1.495275, 2.069051], [10.189965, 1.45431, 2.07179], [10.150306, 4.373167, 2.064261], [4.343604, 4.344729, 2.061109], [7.256421, 1.46452, 2.025394], [2.898142, 2.92146, 4.331925], [2.930836, 5.845642, 4.027818], [11.680487, 5.849312, 4.119418], [8.67914, 0.042562, 4.026606], [8.732884, 2.845511, 4.122907], [4.269196, 7.339351, 14.722478], [9.567583, -0.277401, 14.999644], [9.024978, 3.757976, 14.698612], [11.332426, 2.119728, 14.724501], [4.835141, 3.166582, 14.738428], [9.272617, 1.705935, 12.771692], [2.85184, 2.932811, 12.730741], [11.009906, 4.08664, 12.670413], [4.644336, 5.240174, 12.772179], [12.770528, 6.464514, 12.770486], [11.32732, 2.039872, 10.675889], [4.901924, 3.205653, 10.671519], [4.345421, 7.28696, 10.733523], [9.573895, -0.24182, 10.657147], [8.983165, 3.749554, 10.704382], [4.825797, 5.194019, 8.505888], [0.94691, 0.655683, 8.507188], [9.327526, 1.958444, 8.518104], [2.89211, 2.925035, 8.662953], [11.26704, 3.990605, 8.626649], [9.64891, -0.137263, 6.581726], [10.179389, 4.377839, 6.021572], [2.726606, 4.87328, 6.580365], [4.841752, 3.085217, 6.576086], [4.346574, 7.274751, 6.305693], [5.225431, 1.173669, 16.924754], [11.024796, 7.056693, 17.193985], [8.217066, 1.184318, 17.188067], [8.054942, 4.065337, 17.191762], [8.149035, 6.897008, 17.182675], [6.664117, 2.592597, 19.161792], [9.580061, -0.273219, 19.240315], [6.703605, 8.460472, 19.164131], [9.613962, 5.508637, 19.166021], [6.649095, -0.25603, 19.163186], [5.808342, 2.912666, 0.014189], [5.816241, 5.821749, 0.017271], [2.906954, 0.01967, 0.032132], [11.025465, 6.977443, 21.219975], [5.800413, 0.022536, 0.015963], [7.255919, 4.379793, 2.064121], [7.269648, 7.272098, 2.062232], [4.327012, 1.484289, 2.069819], [7.257123, -1.445548, 2.050839], [4.354151, 7.269829, 2.024833], [8.705697, 5.823294, 4.081594], [5.778124, 0.086666, 4.117745], [5.826667, 2.891214, 4.026119], [5.731298, 5.796408, 4.120943], [2.872862, -0.006731, 4.02519], [7.171278, 1.539452, 14.727417], [6.662178, 5.535994, 14.982056], [3.237035, 0.830765, 14.730363], [8.450639, 7.910775, 14.702804], [10.650127, 6.066816, 14.710525], [6.363068, 7.534253, 12.746305], [8.656327, 5.833094, 12.691578], [5.189957, 1.208761, 12.695283], [7.565466, -0.555632, 12.744523], [6.937463, 3.546348, 12.747587], [5.483585, -0.811936, 10.700833], [10.763933, 6.144026, 10.698972], [7.243463, 1.47821, 10.734894], [6.613869, 5.523684, 10.685075], [3.145942, 0.906391, 10.673984], [7.617479, -0.306445, 8.61759], [6.857744, 3.253011, 8.617682], [6.121747, 7.663763, 8.615657], [8.695958, 5.821228, 8.358077], [5.15129, 0.992765, 8.523283], [7.253535, 4.346516, 6.019461], [3.051686, 0.975039, 6.576795], [4.324421, -1.43114, 6.021029], [10.152048, 7.296026, 6.0223], [7.242473, 1.46881, 6.305235]]}, "relaxed_by_dft_angstrom": {"symbols": ["Ag", "Ag", "Ag", "Ag", "Ag", "Ag", "Ag", "Ag", "Ag", "Ag", "Ag", "Ag", "Ag", "Ag", "Ag", "Ag", "Ag", "Ag", "Ag", "Ag", "Ag", "Ag", "Ag", "Ag", "Ag", "Ag", "Ag", "Ag", "Ag", "Ag", "Ag", "Ag", "Ag", "Ag", "Ag", "Ag", "Ag", "Ag", "Ag", "Ag", "Ag", "Ag", "Ag", "Ag", "Ag", "Ag", "Ag", "Ag", "Ag", "Ag", "Ag", "Ag", "Ag", "Ag", "Ag", "Ag", "Ag", "Ag", "Ag", "Ag", "Ag", "Ag", "Ag", "Ag", "Ag", "Ag", "Ag", "Ag", "Ag", "Ag", "Ag", "Ag", "Ag", "Ag", "Ag", "Ag", "Ag", "Ag", "Ag", "Ag", "Ag", "Ag", "Ag", "Ag", "Ag", "Ag", "Ag", "Ag", "Ag", "Ag", "Ag", "Ag", "Ag", "Sr", "Ag", "Ag", "Ag", "Ag", "Ag", "Ag"], "cell": [[8.707596, -2.902532, 0.0], [2.902532, 8.707596, 0.0], [2.322026, 1.161013, 21.199068]], "positions": [[11.023943, 4.083063, 16.915432], [5.229413, 4.160297, 17.203906], [5.311993, 6.997455, 17.184659], [2.243046, 1.165, 17.204629], [11.055053, 1.090019, 17.194068], [12.462811, 5.497474, 19.168176], [6.684719, 5.535625, 19.232333], [9.606349, 2.657521, 19.162661], [3.810419, 2.604632, 19.165249], [3.746602, 5.556156, 19.158001], [0.006911, 0.011103, 0.01556], [8.722582, 0.019958, 0.013994], [8.714328, 2.917712, 0.034791], [5.22201, 4.077008, 21.202055], [2.900719, 5.82292, 0.014873], [1.461699, 1.495275, 2.069051], [10.189965, 1.45431, 2.07179], [10.150306, 4.373167, 2.064261], [4.343604, 4.344729, 2.061109], [7.256421, 1.46452, 2.025394], [2.898142, 2.92146, 4.331925], [2.930836, 5.845642, 4.027818], [11.680487, 5.849312, 4.119418], [8.67914, 0.042562, 4.026606], [8.732884, 2.845511, 4.122907], [4.269196, 7.339351, 14.722478], [9.567583, -0.277401, 14.999644], [9.024978, 3.757976, 14.698612], [11.332426, 2.119728, 14.724501], [4.835141, 3.166582, 14.738428], [9.272617, 1.705935, 12.771692], [2.85184, 2.932811, 12.730741], [11.009906, 4.08664, 12.670413], [4.644336, 5.240174, 12.772179], [12.770528, 6.464514, 12.770486], [11.32732, 2.039872, 10.675889], [4.901924, 3.205653, 10.671519], [4.345421, 7.28696, 10.733523], [9.573895, -0.24182, 10.657147], [8.983165, 3.749554, 10.704382], [4.825797, 5.194019, 8.505888], [0.94691, 0.655683, 8.507188], [9.327526, 1.958444, 8.518104], [2.89211, 2.925035, 8.662953], [11.26704, 3.990605, 8.626649], [9.64891, -0.137263, 6.581726], [10.179389, 4.377839, 6.021572], [2.726606, 4.87328, 6.580365], [4.841752, 3.085217, 6.576086], [4.346574, 7.274751, 6.305693], [5.225431, 1.173669, 16.924754], [11.024796, 7.056693, 17.193985], [8.217066, 1.184318, 17.188067], [8.054942, 4.065337, 17.191762], [8.149035, 6.897008, 17.182675], [6.664117, 2.592597, 19.161792], [9.580061, -0.273219, 19.240315], [6.703605, 8.460472, 19.164131], [9.613962, 5.508637, 19.166021], [6.649095, -0.25603, 19.163186], [5.808342, 2.912666, 0.014189], [5.816241, 5.821749, 0.017271], [2.906954, 0.01967, 0.032132], [11.025465, 6.977443, 21.219975], [5.800413, 0.022536, 0.015963], [7.255919, 4.379793, 2.064121], [7.269648, 7.272098, 2.062232], [4.327012, 1.484289, 2.069819], [7.257123, -1.445548, 2.050839], [4.354151, 7.269829, 2.024833], [8.705697, 5.823294, 4.081594], [5.778124, 0.086666, 4.117745], [5.826667, 2.891214, 4.026119], [5.731298, 5.796408, 4.120943], [2.872862, -0.006731, 4.02519], [7.171278, 1.539452, 14.727417], [6.662178, 5.535994, 14.982056], [3.237035, 0.830765, 14.730363], [8.450639, 7.910775, 14.702804], [10.650127, 6.066816, 14.710525], [6.363068, 7.534253, 12.746305], [8.656327, 5.833094, 12.691578], [5.189957, 1.208761, 12.695283], [7.565466, -0.555632, 12.744523], [6.937463, 3.546348, 12.747587], [5.483585, -0.811936, 10.700833], [10.763933, 6.144026, 10.698972], [7.243463, 1.47821, 10.734894], [6.613869, 5.523684, 10.685075], [3.145942, 0.906391, 10.673984], [7.617479, -0.306445, 8.61759], [6.857744, 3.253011, 8.617682], [6.121747, 7.663763, 8.615657], [8.695958, 5.821228, 8.358077], [5.15129, 0.992765, 8.523283], [7.253535, 4.346516, 6.019461], [3.051686, 0.975039, 6.576795], [4.324421, -1.43114, 6.021029], [10.152048, 7.296026, 6.0223], [7.242473, 1.46881, 6.305235]]}}, {"cell": "Σ5(100) twist boundary with one Sr", "site": "in place of one Ag, 0.5 Å from site 3, with like sites only 2.85 Å apart, 13 neighbours at 3.00–3.49 Å and the next at 3.79", "energy_from_the_grain_eV": -0.876, "k_mesh": [4, 4, 2], "energy_eV": -756340.8668173725, "stress_GPa": [[-0.179, 0.0433, -0.0399], [0.0433, -0.0434, -0.156], [-0.0399, -0.156, -0.5361]], "total_site_moment_bohr_magnetons": 0.0, "start_made_by": "relaxation in the learned potential PET-OMat", "start_angstrom": {"symbols": ["Ag", "Ag", "Ag", "Ag", "Ag", "Ag", "Ag", "Ag", "Ag", "Ag", "Ag", "Ag", "Ag", "Ag", "Ag", "Ag", "Ag", "Ag", "Ag", "Ag", "Ag", "Ag", "Ag", "Ag", "Ag", "Ag", "Ag", "Ag", "Ag", "Ag", "Ag", "Ag", "Ag", "Ag", "Ag", "Ag", "Ag", "Ag", "Ag", "Ag", "Ag", "Ag", "Sr", "Ag", "Ag", "Ag", "Ag", "Ag", "Ag", "Ag", "Ag", "Ag", "Ag", "Ag", "Ag", "Ag", "Ag", "Ag", "Ag", "Ag", "Ag", "Ag", "Ag", "Ag", "Ag", "Ag", "Ag", "Ag", "Ag", "Ag", "Ag", "Ag", "Ag", "Ag", "Ag", "Ag", "Ag", "Ag", "Ag", "Ag", "Ag", "Ag", "Ag", "Ag", "Ag", "Ag", "Ag", "Ag", "Ag", "Ag", "Ag", "Ag", "Ag", "Ag", "Ag", "Ag", "Ag", "Ag", "Ag", "Ag"], "cell": [[8.707596, -2.902532, 0.0], [2.902532, 8.707596, 0.0], [2.322026, 1.161013, 21.199068]], "positions": [[11.001799, 4.076736, 16.918413], [5.187214, 4.131464, 17.197645], [5.268044, 6.949944, 17.203159], [2.199531, 1.122368, 17.182203], [11.016796, 1.068564, 17.171805], [12.430448, 5.460677, 19.173517], [6.649933, 5.491182, 19.229391], [9.566046, 2.616182, 19.158749], [3.770351, 2.570047, 19.155674], [3.704906, 5.51126, 19.164864], [-0.020037, -0.027342, 0.009064], [8.688554, -0.028408, 0.021541], [8.67003, 2.864099, 0.028019], [5.189085, 4.033237, 21.209735], [2.867378, 5.772264, 0.023711], [1.443265, 1.448182, 2.091379], [10.139459, 1.394724, 2.081504], [10.104935, 4.327324, 2.020376], [4.319154, 4.300201, 2.081843], [7.215607, 1.409193, 2.034025], [2.915803, 2.871419, 4.287582], [2.872034, 5.871124, 3.956939], [11.652685, 5.830488, 4.105122], [8.58627, -0.019759, 4.051711], [8.720891, 2.772982, 4.168167], [4.300482, 7.41598, 14.733521], [9.566969, -0.215872, 14.977349], [9.060444, 3.828388, 14.694557], [11.364895, 2.17642, 14.721039], [4.877028, 3.228062, 14.689445], [9.289148, 1.824112, 12.700571], [2.844198, 3.011556, 12.737098], [11.034648, 4.162529, 12.664542], [4.68737, 5.34202, 12.766267], [12.787285, 6.516873, 12.745355], [11.310793, 2.15296, 10.659002], [4.876901, 3.31386, 10.754823], [4.388908, 7.376691, 10.717085], [9.601341, -0.186852, 10.636575], [8.98817, 3.952188, 10.664368], [4.58986, 5.423381, 8.590112], [1.267574, 0.706604, 8.61636], [9.176213, 2.025321, 8.144919], [3.001961, 2.962403, 8.630392], [11.17357, 4.339431, 8.646613], [9.770224, -0.512326, 6.43501], [10.221295, 4.363929, 6.060548], [2.916146, 4.84225, 6.412261], [4.984442, 3.174042, 6.648113], [4.390728, 7.380985, 6.378293], [5.197153, 1.183828, 16.923935], [10.989594, 7.033073, 17.21037], [8.170282, 1.141001, 17.194558], [8.010981, 4.01858, 17.171205], [8.112348, 6.872378, 17.179053], [6.627273, 2.559929, 19.164281], [9.552391, -0.307259, 19.237062], [6.665405, 8.427222, 19.159967], [9.57127, 5.461963, 19.156054], [6.605407, -0.291519, 19.166727], [5.767162, 2.86368, 0.02116], [5.772903, 5.76839, 0.007522], [2.872979, -0.018219, 0.032785], [10.980302, 6.929575, 21.205974], [5.758693, -0.025463, 0.01938], [7.211813, 4.311056, 2.068004], [7.203329, 7.184888, 2.052935], [4.293221, 1.425452, 2.088319], [7.219719, -1.500431, 2.030286], [4.339093, 7.233969, 2.022341], [8.685557, 5.722558, 4.043934], [5.687873, -0.07527, 4.059423], [5.830786, 2.82877, 4.061121], [5.685308, 5.692288, 4.218909], [2.846092, -0.106773, 4.093782], [7.217018, 1.63192, 14.716881], [6.670986, 5.583274, 14.990105], [3.254004, 0.924323, 14.713777], [8.500211, 7.999317, 14.748713], [10.697764, 6.128882, 14.705575], [6.404776, 7.616459, 12.761754], [8.67765, 5.934674, 12.767082], [5.232391, 1.240559, 12.686049], [7.603445, -0.476814, 12.742982], [6.97429, 3.633116, 12.723246], [5.552414, -0.818228, 10.659684], [10.752357, 6.208045, 10.695637], [7.264211, 1.550546, 10.707469], [6.685202, 5.666707, 10.684452], [3.234784, 0.957156, 10.690503], [7.565012, -0.625464, 8.620733], [6.74064, 3.678765, 8.774016], [6.3969, 7.633993, 8.651348], [8.683995, 5.773601, 8.363078], [5.3675, 1.156437, 8.63357], [7.422662, 4.282518, 6.142329], [3.399795, 0.920087, 6.586435], [4.381269, -1.62519, 6.108629], [10.089818, 7.136972, 6.094695], [6.942059, 1.223828, 6.178572]]}, "relaxed_by_dft_angstrom": {"symbols": ["Ag", "Ag", "Ag", "Ag", "Ag", "Ag", "Ag", "Ag", "Ag", "Ag", "Ag", "Ag", "Ag", "Ag", "Ag", "Ag", "Ag", "Ag", "Ag", "Ag", "Ag", "Ag", "Ag", "Ag", "Ag", "Ag", "Ag", "Ag", "Ag", "Ag", "Ag", "Ag", "Ag", "Ag", "Ag", "Ag", "Ag", "Ag", "Ag", "Ag", "Ag", "Ag", "Sr", "Ag", "Ag", "Ag", "Ag", "Ag", "Ag", "Ag", "Ag", "Ag", "Ag", "Ag", "Ag", "Ag", "Ag", "Ag", "Ag", "Ag", "Ag", "Ag", "Ag", "Ag", "Ag", "Ag", "Ag", "Ag", "Ag", "Ag", "Ag", "Ag", "Ag", "Ag", "Ag", "Ag", "Ag", "Ag", "Ag", "Ag", "Ag", "Ag", "Ag", "Ag", "Ag", "Ag", "Ag", "Ag", "Ag", "Ag", "Ag", "Ag", "Ag", "Ag", "Ag", "Ag", "Ag", "Ag", "Ag", "Ag"], "cell": [[8.707596, -2.902532, 0.0], [2.902532, 8.707596, 0.0], [2.322026, 1.161013, 21.199068]], "positions": [[11.001799, 4.076736, 16.918413], [5.187214, 4.131464, 17.197645], [5.268044, 6.949944, 17.203159], [2.199531, 1.122368, 17.182203], [11.016796, 1.068564, 17.171805], [12.430448, 5.460677, 19.173517], [6.649933, 5.491182, 19.229391], [9.566046, 2.616182, 19.158749], [3.770351, 2.570047, 19.155674], [3.704906, 5.51126, 19.164864], [-0.020037, -0.027342, 0.009064], [8.688554, -0.028408, 0.021541], [8.67003, 2.864099, 0.028019], [5.189085, 4.033237, 21.209735], [2.867378, 5.772264, 0.023711], [1.443265, 1.448182, 2.091379], [10.139459, 1.394724, 2.081504], [10.104935, 4.327324, 2.020376], [4.319154, 4.300201, 2.081843], [7.215607, 1.409193, 2.034025], [2.915803, 2.871419, 4.287582], [2.872034, 5.871124, 3.956939], [11.652685, 5.830488, 4.105122], [8.58627, -0.019759, 4.051711], [8.720891, 2.772982, 4.168167], [4.300482, 7.41598, 14.733521], [9.566969, -0.215872, 14.977349], [9.060444, 3.828388, 14.694557], [11.364895, 2.17642, 14.721039], [4.877028, 3.228062, 14.689445], [9.289148, 1.824112, 12.700571], [2.844198, 3.011556, 12.737098], [11.034648, 4.162529, 12.664542], [4.68737, 5.34202, 12.766267], [12.787285, 6.516873, 12.745355], [11.310793, 2.15296, 10.659002], [4.876901, 3.31386, 10.754823], [4.388908, 7.376691, 10.717085], [9.601341, -0.186852, 10.636575], [8.98817, 3.952188, 10.664368], [4.58986, 5.423381, 8.590112], [1.267574, 0.706604, 8.61636], [9.176213, 2.025321, 8.144919], [3.001961, 2.962403, 8.630392], [11.17357, 4.339431, 8.646613], [9.770224, -0.512326, 6.43501], [10.221295, 4.363929, 6.060548], [2.916146, 4.84225, 6.412261], [4.984442, 3.174042, 6.648113], [4.390728, 7.380985, 6.378293], [5.197153, 1.183828, 16.923935], [10.989594, 7.033073, 17.21037], [8.170282, 1.141001, 17.194558], [8.010981, 4.01858, 17.171205], [8.112348, 6.872378, 17.179053], [6.627273, 2.559929, 19.164281], [9.552391, -0.307259, 19.237062], [6.665405, 8.427222, 19.159967], [9.57127, 5.461963, 19.156054], [6.605407, -0.291519, 19.166727], [5.767162, 2.86368, 0.02116], [5.772903, 5.76839, 0.007522], [2.872979, -0.018219, 0.032785], [10.980302, 6.929575, 21.205974], [5.758693, -0.025463, 0.01938], [7.211813, 4.311056, 2.068004], [7.203329, 7.184888, 2.052935], [4.293221, 1.425452, 2.088319], [7.219719, -1.500431, 2.030286], [4.339093, 7.233969, 2.022341], [8.685557, 5.722558, 4.043934], [5.687873, -0.07527, 4.059423], [5.830786, 2.82877, 4.061121], [5.685308, 5.692288, 4.218909], [2.846092, -0.106773, 4.093782], [7.217018, 1.63192, 14.716881], [6.670986, 5.583274, 14.990105], [3.254004, 0.924323, 14.713777], [8.500211, 7.999317, 14.748713], [10.697764, 6.128882, 14.705575], [6.404776, 7.616459, 12.761754], [8.67765, 5.934674, 12.767082], [5.232391, 1.240559, 12.686049], [7.603445, -0.476814, 12.742982], [6.97429, 3.633116, 12.723246], [5.552414, -0.818228, 10.659684], [10.752357, 6.208045, 10.695637], [7.264211, 1.550546, 10.707469], [6.685202, 5.666707, 10.684452], [3.234784, 0.957156, 10.690503], [7.565012, -0.625464, 8.620733], [6.74064, 3.678765, 8.774016], [6.3969, 7.633993, 8.651348], [8.683995, 5.773601, 8.363078], [5.3675, 1.156437, 8.63357], [7.422662, 4.282518, 6.142329], [3.399795, 0.920087, 6.586435], [4.381269, -1.62519, 6.108629], [10.089818, 7.136972, 6.094695], [6.942059, 1.223828, 6.178572]]}}], "run_times": ["r²SCAN equation of state in the DFT code (1 atoms): 14 s on 16 vCPUs (Intel Xeon).", "vibrations with the learned potential PET-OMat (108 atoms): 63 s on 16 vCPUs (Intel Xeon).", "search for sites, and vibrations, with the learned potential PET-OMat, 4 runs (88 to 108 atoms): 140 to 288 s each on 16 vCPUs (AMD EPYC, Intel Xeon).", "r²SCAN relaxation, 15 runs (88 to 108 atoms): 89 to 680 s each on 16 vCPUs (AMD EPYC, Intel Xeon).", "search for the boundary's structure with the learned potential PET-OMat, 3 runs (88 to 100 atoms): 48 to 56 s each on 16 vCPUs (Intel Xeon)."]}